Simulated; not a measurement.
{"material": "Te in Ni at 800 K", "family": "solutes at the grain boundaries of a chip's metals", "design": {"metal": "Ni", "solute": "Te", "kelvin": 800}, "subject": "A solute's segregation to high-angle grain boundaries of a metal", "method": "The DFT code: r²SCAN with PAW at 420 eV and Gaussian smearing of 0.2 eV, extrapolated to none, with spin where the host is Ni, and a starting spin on solutes that may keep one. One solute lies in a cube of 108 atoms, or at one of three high-angle boundaries in a periodic bicrystal of 88 to 100. The learned potential PET-OMat (or PET-MAD, for O and F in Ni) picks up to four sites at each, and DFT relaxes them. The boundaries' widths, the harmonic vibrations and the thermal expansion come from such a potential. White and Coghlan's isotherm combines the sites. Each energy is corrected, from DFT's stress, for the strain that the cell would release if the grain could swell or the boundary widen. The boundary's stiffness is the potential's.", "check_against_measurements": {"summary": "Fourteen pairs, eleven in Cu or Ni and one each in Al, Pt and Nb, were compared with tracer diffusion, Auger spectra, microanalysis and boundary energies (among them Divinski and co-workers' on Ag, Bi, Ge and Ni in Cu), whose methods can differ by 0.3 eV, and by 0.9 for Fe in Cu. The change between two solutes, which was tested only in Cu and Ni, was 0.28 eV off, against 0.46 for predicting no change (in Cu alone, 0.27 against 0.34), with 17 of 18 large changes in the right direction, and our values were on average 0.2 eV too strong, and up to 0.5, or 0.7 for Co in Nb, a metal that isn't offered because one of our boundaries in it is unsound. The measured values were about 0.6 of ours, so the error grows with the strength, and none stronger than −1.1 eV was checked outside Fe. In Fe, which isn't offered, ten pairs did worse than predicting no change (0.55 against 0.35). Six more pairs, whose measurements are probably only bounds, came out 0.2 to 0.7 eV stronger than those, and nothing checks a solute in Ag, the deepest site or the added volume. The clean boundaries' energies, which the reports print, failed a check against hot metals (0.92 J/m² in Cu, against 0.63).", "properties": {"free energy of segregation to the boundaries": {"bar": "missed, with an error in a change of 0.28 eV on the fourteen pairs that we picked after seeing the measurements and before calculating, which is just at the bar and beats the 0.46 of predicting no change, and of 0.47 eV, with 12 of 18 large changes in the right direction, under the rules as first written, where predicting no change gives 0.39", "least_change_taken_as_resolved": "0.55 eV"}}, "failed": {"a clean boundary's energy": "an error in a change of 0.60 in the logarithm, against a bar of 0.30 and 0.50 for predicting no change"}}, "limits": "Three ordered boundaries stand for a polycrystal's. The sites fill independently, so solutes neither attract nor repel one another, beyond their own images 7 to 10 Å away. Whether the solute would dissolve or precipitate isn't tested. A site is set aside if the boundary rebuilds around it and stays so without the solute. In the small cell one grain can slide about 1 Å towards a solute. Such sites are kept, and their number is rough. A solute with no preference comes out near −0.05 eV, since the sites that are counted can make several monolayers. A solute with spin starts from one state in each cell, and no lower one is sought. In test cells of non-magnetic metals, of which only Cu's had a grain boundary, other starts lowered none by more than 0.13 eV, except Co in Au (0.7 eV).", "values": [{"property": "volume that one dissolved atom adds", "value": 9.106, "unit": "Å³"}, {"property": "free energy of segregation to the boundaries", "value": -0.852, "unit": "eV"}, {"property": "segregation energy at the deepest site that was calculated", "value": -1.069, "unit": "eV"}], "free_energy_of_segregation_eV_by_kelvin": {"400": -0.879, "500": -0.874, "600": -0.867, "700": -0.859, "800": -0.852, "900": -0.845}, "report": "Ni is fcc here, with a = 3.478 Å and a bulk modulus of 220 GPa, and is ferromagnetic, with 0.80 µB an atom.\nIn the grain, Te (in place of one Ni, 12 neighbours at 2.54 Å and the next at 3.50) changes the volume by +9.11 Å³, or +87% of one Ni atom's. The learned potential PET-OMat relaxed that cell, and r²SCAN relaxed it further.\nThe energy to move one Te from the grain to each site, without vibrations, so that a negative one attracts it. The learned potential PET-OMat picked and first relaxed these sites, and r²SCAN in the DFT code relaxed them further wherever its forces asked for that. A site's number names a place in that clean boundary, and is the same for every solute in this metal. Its count can take in other sites that are nearly alike.\n  Σ5(210) tilt, clean 1.42 J/m² at 0 K:\n    -1.07 eV, counted as 7.4 sites/nm² (in place of one Ni, 0.0 Å from site 3, 12 neighbours at 2.62–2.70 Å and the next at 3.48)\n    -0.90 eV, counted as 14.8 sites/nm² (in place of one Ni, 0.1 Å from site 1, with like sites only 2.18 Å apart, 10 neighbours at 2.29–2.72 Å and the next at 3.40)\n    -0.67 eV, counted as 14.8 sites/nm² (in place of one Ni, 0.2 Å from site 2, 11 neighbours at 2.47–2.75 Å and the next at 3.15)\n  Σ9(221) tilt, clean 1.30 J/m² at 0 K:\n    -0.78 eV, counted as 11.0 sites/nm² (in place of one Ni, 0.0 Å from site 1, with like sites only 2.46 Å apart, 10 neighbours at 2.41–2.54 Å and the next at 3.38)\n    -0.70 eV, counted as 11.0 sites/nm² (in place of one Ni, 0.2 Å from site 2, with like sites only 2.46 Å apart, 11 neighbours at 2.37–2.88 Å and the next at 3.36)\n    -0.59 eV, counted as 11.0 sites/nm² (in place of one Ni, 0.1 Å from site 3, with like sites only 2.46 Å apart, 11 neighbours at 2.49–2.64 Å and the next at 2.98)\n  Σ5(100) twist, clean 1.24 J/m² at 0 K:\n    -0.90 eV, counted as 6.6 sites/nm² (in place of one Ni, 0.0 Å from site 2, 12 neighbours at 2.59–2.66 Å and the next at 3.45)\n    -0.89 eV, counted as 26.4 sites/nm² (in place of one Ni, 0.1 Å from site 1, with like sites only 2.27 Å apart, 10 neighbours at 2.37–2.65 Å and the next at 3.12)\n    Sites set aside, since the metal stayed rebuilt in the potential once the solute was gone: 1.\nTo the three boundaries together, at 800 K and a quarter of a monolayer, the free energy of segregation is -0.85 eV. It would be -0.93 without the vibrations and thermal expansion, which are the learned potential's, on the structures that it relaxed.", "cells": [{"cell": "clean grain", "dft_version": "0.2.0", "k_mesh": [6, 6, 6], "energy_eV": -631290.782181443, "stress_GPa": [[-0.0694, 0.0, 0.0], [0.0, -0.0694, -0.0], [0.0, -0.0, -0.0694]], "total_site_moment_bohr_magnetons": 86.29, "start_made_by": "the ideal lattice", "start_angstrom": {"symbols": ["Ni", "Ni", "Ni", "Ni", "Ni", "Ni", "Ni", "Ni", "Ni", "Ni", "Ni", "Ni", "Ni", "Ni", "Ni", "Ni", "Ni", "Ni", "Ni", "Ni", "Ni", "Ni", "Ni", "Ni", "Ni", "Ni", "Ni", "Ni", "Ni", "Ni", "Ni", "Ni", "Ni", "Ni", "Ni", "Ni", "Ni", "Ni", "Ni", "Ni", "Ni", "Ni", "Ni", "Ni", "Ni", "Ni", "Ni", "Ni", "Ni", "Ni", "Ni", "Ni", "Ni", "Ni", "Ni", "Ni", "Ni", "Ni", "Ni", "Ni", "Ni", "Ni", "Ni", "Ni", "Ni", "Ni", "Ni", "Ni", "Ni", "Ni", "Ni", "Ni", "Ni", "Ni", "Ni", "Ni", "Ni", "Ni", "Ni", "Ni", "Ni", "Ni", "Ni", "Ni", "Ni", "Ni", "Ni", "Ni", "Ni", "Ni", "Ni", "Ni", "Ni", "Ni", "Ni", "Ni", "Ni", "Ni", "Ni", "Ni", "Ni", "Ni", "Ni", "Ni", "Ni", "Ni", "Ni", "Ni"], "cell": [[10.4352, 0.0, 0.0], [0.0, 10.4352, 0.0], [0.0, 0.0, 10.4352]], "positions": [[0.0, 0.0, 0.0], [0.0, 1.7392, 1.7392], [1.7392, 0.0, 1.7392], [1.7392, 1.7392, 0.0], [0.0, 0.0, 3.4784], [0.0, 1.7392, 5.2176], [1.7392, 0.0, 5.2176], [1.7392, 1.7392, 3.4784], [0.0, 0.0, 6.9568], [0.0, 1.7392, 8.696], [1.7392, 0.0, 8.696], [1.7392, 1.7392, 6.9568], [0.0, 3.4784, 0.0], [0.0, 5.2176, 1.7392], [1.7392, 3.4784, 1.7392], [1.7392, 5.2176, 0.0], [0.0, 3.4784, 3.4784], [0.0, 5.2176, 5.2176], [1.7392, 3.4784, 5.2176], [1.7392, 5.2176, 3.4784], [0.0, 3.4784, 6.9568], [0.0, 5.2176, 8.696], [1.7392, 3.4784, 8.696], [1.7392, 5.2176, 6.9568], [0.0, 6.9568, 0.0], [0.0, 8.696, 1.7392], [1.7392, 6.9568, 1.7392], [1.7392, 8.696, 0.0], [0.0, 6.9568, 3.4784], [0.0, 8.696, 5.2176], [1.7392, 6.9568, 5.2176], [1.7392, 8.696, 3.4784], [0.0, 6.9568, 6.9568], [0.0, 8.696, 8.696], [1.7392, 6.9568, 8.696], [1.7392, 8.696, 6.9568], [3.4784, 0.0, 0.0], [3.4784, 1.7392, 1.7392], [5.2176, 0.0, 1.7392], [5.2176, 1.7392, 0.0], [3.4784, 0.0, 3.4784], [3.4784, 1.7392, 5.2176], [5.2176, 0.0, 5.2176], [5.2176, 1.7392, 3.4784], [3.4784, 0.0, 6.9568], [3.4784, 1.7392, 8.696], [5.2176, 0.0, 8.696], [5.2176, 1.7392, 6.9568], [3.4784, 3.4784, 0.0], [3.4784, 5.2176, 1.7392], [5.2176, 3.4784, 1.7392], [5.2176, 5.2176, 0.0], [3.4784, 3.4784, 3.4784], [3.4784, 5.2176, 5.2176], [5.2176, 3.4784, 5.2176], [5.2176, 5.2176, 3.4784], [3.4784, 3.4784, 6.9568], [3.4784, 5.2176, 8.696], [5.2176, 3.4784, 8.696], [5.2176, 5.2176, 6.9568], [3.4784, 6.9568, 0.0], [3.4784, 8.696, 1.7392], [5.2176, 6.9568, 1.7392], [5.2176, 8.696, 0.0], [3.4784, 6.9568, 3.4784], [3.4784, 8.696, 5.2176], [5.2176, 6.9568, 5.2176], [5.2176, 8.696, 3.4784], [3.4784, 6.9568, 6.9568], [3.4784, 8.696, 8.696], [5.2176, 6.9568, 8.696], [5.2176, 8.696, 6.9568], [6.9568, 0.0, 0.0], [6.9568, 1.7392, 1.7392], [8.696, 0.0, 1.7392], [8.696, 1.7392, 0.0], [6.9568, 0.0, 3.4784], [6.9568, 1.7392, 5.2176], [8.696, 0.0, 5.2176], [8.696, 1.7392, 3.4784], [6.9568, 0.0, 6.9568], [6.9568, 1.7392, 8.696], [8.696, 0.0, 8.696], [8.696, 1.7392, 6.9568], [6.9568, 3.4784, 0.0], [6.9568, 5.2176, 1.7392], [8.696, 3.4784, 1.7392], [8.696, 5.2176, 0.0], [6.9568, 3.4784, 3.4784], [6.9568, 5.2176, 5.2176], [8.696, 3.4784, 5.2176], [8.696, 5.2176, 3.4784], [6.9568, 3.4784, 6.9568], [6.9568, 5.2176, 8.696], [8.696, 3.4784, 8.696], [8.696, 5.2176, 6.9568], [6.9568, 6.9568, 0.0], [6.9568, 8.696, 1.7392], [8.696, 6.9568, 1.7392], [8.696, 8.696, 0.0], [6.9568, 6.9568, 3.4784], [6.9568, 8.696, 5.2176], [8.696, 6.9568, 5.2176], [8.696, 8.696, 3.4784], [6.9568, 6.9568, 6.9568], [6.9568, 8.696, 8.696], [8.696, 6.9568, 8.696], [8.696, 8.696, 6.9568]]}, "relaxed_by_dft_angstrom": {"symbols": ["Ni", "Ni", "Ni", "Ni", "Ni", "Ni", "Ni", "Ni", "Ni", "Ni", "Ni", "Ni", "Ni", "Ni", "Ni", "Ni", "Ni", "Ni", "Ni", "Ni", "Ni", "Ni", "Ni", "Ni", "Ni", "Ni", "Ni", "Ni", "Ni", "Ni", "Ni", "Ni", "Ni", "Ni", "Ni", "Ni", "Ni", "Ni", "Ni", "Ni", "Ni", "Ni", "Ni", "Ni", "Ni", "Ni", "Ni", "Ni", "Ni", "Ni", "Ni", "Ni", "Ni", "Ni", "Ni", "Ni", "Ni", "Ni", "Ni", "Ni", "Ni", "Ni", "Ni", "Ni", "Ni", "Ni", "Ni", "Ni", "Ni", "Ni", "Ni", "Ni", "Ni", "Ni", "Ni", "Ni", "Ni", "Ni", "Ni", "Ni", "Ni", "Ni", "Ni", "Ni", "Ni", "Ni", "Ni", "Ni", "Ni", "Ni", "Ni", "Ni", "Ni", "Ni", "Ni", "Ni", "Ni", "Ni", "Ni", "Ni", "Ni", "Ni", "Ni", "Ni", "Ni", "Ni", "Ni", "Ni"], "cell": [[10.4352, 0.0, 0.0], [0.0, 10.4352, 0.0], [0.0, 0.0, 10.4352]], "positions": [[-0.0, -0.0, -0.0], [-0.0, 1.7392, 1.7392], [1.7392, -0.0, 1.7392], [1.7392, 1.7392, -0.0], [-0.0, -0.0, 3.4784], [-0.0, 1.7392, 5.2176], [1.7392, -0.0, 5.2176], [1.7392, 1.7392, 3.4784], [-0.0, -0.0, 6.9568], [-0.0, 1.7392, 8.696], [1.7392, -0.0, 8.696], [1.7392, 1.7392, 6.9568], [-0.0, 3.4784, -0.0], [-0.0, 5.2176, 1.7392], [1.7392, 3.4784, 1.7392], [1.7392, 5.2176, -0.0], [-0.0, 3.4784, 3.4784], [-0.0, 5.2176, 5.2176], [1.7392, 3.4784, 5.2176], [1.7392, 5.2176, 3.4784], [-0.0, 3.4784, 6.9568], [-0.0, 5.2176, 8.696], [1.7392, 3.4784, 8.696], [1.7392, 5.2176, 6.9568], [-0.0, 6.9568, -0.0], [-0.0, 8.696, 1.7392], [1.7392, 6.9568, 1.7392], [1.7392, 8.696, -0.0], [-0.0, 6.9568, 3.4784], [-0.0, 8.696, 5.2176], [1.7392, 6.9568, 5.2176], [1.7392, 8.696, 3.4784], [-0.0, 6.9568, 6.9568], [-0.0, 8.696, 8.696], [1.7392, 6.9568, 8.696], [1.7392, 8.696, 6.9568], [3.4784, -0.0, -0.0], [3.4784, 1.7392, 1.7392], [5.2176, -0.0, 1.7392], [5.2176, 1.7392, -0.0], [3.4784, -0.0, 3.4784], [3.4784, 1.7392, 5.2176], [5.2176, -0.0, 5.2176], [5.2176, 1.7392, 3.4784], [3.4784, -0.0, 6.9568], [3.4784, 1.7392, 8.696], [5.2176, -0.0, 8.696], [5.2176, 1.7392, 6.9568], [3.4784, 3.4784, -0.0], [3.4784, 5.2176, 1.7392], [5.2176, 3.4784, 1.7392], [5.2176, 5.2176, -0.0], [3.4784, 3.4784, 3.4784], [3.4784, 5.2176, 5.2176], [5.2176, 3.4784, 5.2176], [5.2176, 5.2176, 3.4784], [3.4784, 3.4784, 6.9568], [3.4784, 5.2176, 8.696], [5.2176, 3.4784, 8.696], [5.2176, 5.2176, 6.9568], [3.4784, 6.9568, -0.0], [3.4784, 8.696, 1.7392], [5.2176, 6.9568, 1.7392], [5.2176, 8.696, -0.0], [3.4784, 6.9568, 3.4784], [3.4784, 8.696, 5.2176], [5.2176, 6.9568, 5.2176], [5.2176, 8.696, 3.4784], [3.4784, 6.9568, 6.9568], [3.4784, 8.696, 8.696], [5.2176, 6.9568, 8.696], [5.2176, 8.696, 6.9568], [6.9568, -0.0, -0.0], [6.9568, 1.7392, 1.7392], [8.696, -0.0, 1.7392], [8.696, 1.7392, -0.0], [6.9568, -0.0, 3.4784], [6.9568, 1.7392, 5.2176], [8.696, -0.0, 5.2176], [8.696, 1.7392, 3.4784], [6.9568, -0.0, 6.9568], [6.9568, 1.7392, 8.696], [8.696, -0.0, 8.696], [8.696, 1.7392, 6.9568], [6.9568, 3.4784, -0.0], [6.9568, 5.2176, 1.7392], [8.696, 3.4784, 1.7392], [8.696, 5.2176, -0.0], [6.9568, 3.4784, 3.4784], [6.9568, 5.2176, 5.2176], [8.696, 3.4784, 5.2176], [8.696, 5.2176, 3.4784], [6.9568, 3.4784, 6.9568], [6.9568, 5.2176, 8.696], [8.696, 3.4784, 8.696], [8.696, 5.2176, 6.9568], [6.9568, 6.9568, -0.0], [6.9568, 8.696, 1.7392], [8.696, 6.9568, 1.7392], [8.696, 8.696, -0.0], [6.9568, 6.9568, 3.4784], [6.9568, 8.696, 5.2176], [8.696, 6.9568, 5.2176], [8.696, 8.696, 3.4784], [6.9568, 6.9568, 6.9568], [6.9568, 8.696, 8.696], [8.696, 6.9568, 8.696], [8.696, 8.696, 6.9568]]}}, {"cell": "grain with one Te", "site": "in place of one Ni, 12 neighbours at 2.54 Å and the next at 3.50", "energy_from_the_grain_eV": 0.0, "dft_version": "0.2.0", "k_mesh": [6, 6, 6], "energy_eV": -632439.3106393442, "stress_GPa": [[-1.834, -0.0, -0.0], [-0.0, -1.834, -0.0], [-0.0, -0.0, -1.834]], "total_site_moment_bohr_magnetons": 83.09, "start_made_by": "relaxation in the learned potential PET-OMat", "start_angstrom": {"symbols": ["Te", "Ni", "Ni", "Ni", "Ni", "Ni", "Ni", "Ni", "Ni", "Ni", "Ni", "Ni", "Ni", "Ni", "Ni", "Ni", "Ni", "Ni", "Ni", "Ni", "Ni", "Ni", "Ni", "Ni", "Ni", "Ni", "Ni", "Ni", "Ni", "Ni", "Ni", "Ni", "Ni", "Ni", "Ni", "Ni", "Ni", "Ni", "Ni", "Ni", "Ni", "Ni", "Ni", "Ni", "Ni", "Ni", "Ni", "Ni", "Ni", "Ni", "Ni", "Ni", "Ni", "Ni", "Ni", "Ni", "Ni", "Ni", "Ni", "Ni", "Ni", "Ni", "Ni", "Ni", "Ni", "Ni", "Ni", "Ni", "Ni", "Ni", "Ni", "Ni", "Ni", "Ni", "Ni", "Ni", "Ni", "Ni", "Ni", "Ni", "Ni", "Ni", "Ni", "Ni", "Ni", "Ni", "Ni", "Ni", "Ni", "Ni", "Ni", "Ni", "Ni", "Ni", "Ni", "Ni", "Ni", "Ni", "Ni", "Ni", "Ni", "Ni", "Ni", "Ni", "Ni", "Ni", "Ni", "Ni"], "cell": [[10.4352, 0.0, 0.0], [0.0, 10.4352, 0.0], [0.0, 0.0, 10.4352]], "positions": [[0.001142, 0.002503, 0.005775], [0.001142, 1.794184, 1.797456], [1.792823, 0.002503, 1.797456], [1.792823, 1.794184, 0.005775], [0.001142, 0.002503, 3.505693], [0.001142, 1.748211, 5.223375], [1.746849, 0.002503, 5.223375], [1.749567, 1.750928, 3.497702], [0.001142, 0.002503, 6.941057], [0.001142, 1.794184, 8.649294], [1.792823, 0.002503, 8.649294], [1.749567, 1.750928, 6.949048], [0.001142, 3.502421, 0.005775], [0.001142, 5.220103, 1.751483], [1.749567, 3.49443, 1.7542], [1.746849, 5.220103, 0.005775], [0.001142, 3.499833, 3.503105], [0.001142, 5.220103, 5.223375], [1.746417, 3.48581, 5.223375], [1.746417, 5.220103, 3.489082], [0.001142, 3.499833, 6.943645], [0.001142, 5.220103, 8.695267], [1.749567, 3.49443, 8.69255], [1.746417, 5.220103, 6.957668], [0.001142, 6.937785, 0.005775], [0.001142, 8.646022, 1.797456], [1.749567, 6.945776, 1.7542], [1.792823, 8.646022, 0.005775], [0.001142, 6.940373, 3.503105], [0.001142, 8.691995, 5.223375], [1.746417, 6.954396, 5.223375], [1.749567, 8.689278, 3.497702], [0.001142, 6.940373, 6.943645], [0.001142, 8.646022, 8.649294], [1.749567, 6.945776, 8.69255], [1.749567, 8.689278, 6.949048], [3.501059, 0.002503, 0.005775], [3.493069, 1.750928, 1.7542], [5.218742, 0.002503, 1.751483], [5.218742, 1.748211, 0.005775], [3.498472, 0.002503, 3.503105], [3.484449, 1.747779, 5.223375], [5.218742, 0.002503, 5.223375], [5.218742, 1.747779, 3.489082], [3.498472, 0.002503, 6.943645], [3.493069, 1.750928, 8.69255], [5.218742, 0.002503, 8.695267], [5.218742, 1.747779, 6.957668], [3.498472, 3.499833, 0.005775], [3.484449, 5.220103, 1.751051], [5.218742, 3.48581, 1.751051], [5.218742, 5.220103, 0.005775], [3.483543, 3.484904, 3.488176], [3.483161, 5.220103, 5.223375], [5.218742, 3.484523, 5.223375], [5.218742, 5.220103, 3.487795], [3.483543, 3.484904, 6.958574], [3.484449, 5.220103, 8.6957], [5.218742, 3.48581, 8.6957], [5.218742, 5.220103, 6.958955], [3.498472, 6.940373, 0.005775], [3.493069, 8.689278, 1.7542], [5.218742, 6.954396, 1.751051], [5.218742, 8.691995, 0.005775], [3.483543, 6.955302, 3.488176], [3.484449, 8.692428, 5.223375], [5.218742, 6.955683, 5.223375], [5.218742, 8.692428, 3.489082], [3.483543, 6.955302, 6.958574], [3.493069, 8.689278, 8.69255], [5.218742, 6.954396, 8.6957], [5.218742, 8.692428, 6.957668], [6.936424, 0.002503, 0.005775], [6.944415, 1.750928, 1.7542], [8.64466, 0.002503, 1.797456], [8.64466, 1.794184, 0.005775], [6.939011, 0.002503, 3.503105], [6.953034, 1.747779, 5.223375], [8.690634, 0.002503, 5.223375], [8.687916, 1.750928, 3.497702], [6.939011, 0.002503, 6.943645], [6.944415, 1.750928, 8.69255], [8.64466, 0.002503, 8.649294], [8.687916, 1.750928, 6.949048], [6.939011, 3.499833, 0.005775], [6.953034, 5.220103, 1.751051], [8.687916, 3.49443, 1.7542], [8.690634, 5.220103, 0.005775], [6.953941, 3.484904, 3.488176], [6.954322, 5.220103, 5.223375], [8.691066, 3.48581, 5.223375], [8.691066, 5.220103, 3.489082], [6.953941, 3.484904, 6.958574], [6.953034, 5.220103, 8.6957], [8.687916, 3.49443, 8.69255], [8.691066, 5.220103, 6.957668], [6.939011, 6.940373, 0.005775], [6.944415, 8.689278, 1.7542], [8.687916, 6.945776, 1.7542], [8.64466, 8.646022, 0.005775], [6.953941, 6.955302, 3.488176], [6.953034, 8.692428, 5.223375], [8.691066, 6.954396, 5.223375], [8.687916, 8.689278, 3.497702], [6.953941, 6.955302, 6.958574], [6.944415, 8.689278, 8.69255], [8.687916, 6.945776, 8.69255], [8.687916, 8.689278, 6.949048]]}, "relaxed_by_dft_angstrom": {"symbols": ["Te", "Ni", "Ni", "Ni", "Ni", "Ni", "Ni", "Ni", "Ni", "Ni", "Ni", "Ni", "Ni", "Ni", "Ni", "Ni", "Ni", "Ni", "Ni", "Ni", "Ni", "Ni", "Ni", "Ni", "Ni", "Ni", "Ni", "Ni", "Ni", "Ni", "Ni", "Ni", "Ni", "Ni", "Ni", "Ni", "Ni", "Ni", "Ni", "Ni", "Ni", "Ni", "Ni", "Ni", "Ni", "Ni", "Ni", "Ni", "Ni", "Ni", "Ni", "Ni", "Ni", "Ni", "Ni", "Ni", "Ni", "Ni", "Ni", "Ni", "Ni", "Ni", "Ni", "Ni", "Ni", "Ni", "Ni", "Ni", "Ni", "Ni", "Ni", "Ni", "Ni", "Ni", "Ni", "Ni", "Ni", "Ni", "Ni", "Ni", "Ni", "Ni", "Ni", "Ni", "Ni", "Ni", "Ni", "Ni", "Ni", "Ni", "Ni", "Ni", "Ni", "Ni", "Ni", "Ni", "Ni", "Ni", "Ni", "Ni", "Ni", "Ni", "Ni", "Ni", "Ni", "Ni", "Ni", "Ni"], "cell": [[10.4352, 0.0, 0.0], [0.0, 10.4352, 0.0], [0.0, 0.0, 10.4352]], "positions": [[0.001142, 0.002503, 0.005775], [0.001142, 1.797371, 1.800643], [1.79601, 0.002503, 1.800643], [1.79601, 1.797371, 0.005775], [0.001142, 0.002503, 3.50534], [0.001142, 1.747458, 5.223375], [1.746097, 0.002503, 5.223375], [1.749879, 1.75124, 3.497562], [0.001142, 0.002503, 6.94141], [0.001142, 1.797371, 8.646107], [1.79601, 0.002503, 8.646107], [1.749879, 1.75124, 6.949188], [0.001142, 3.502068, 0.005775], [0.001142, 5.220103, 1.75073], [1.749879, 3.49429, 1.754512], [1.746097, 5.220103, 0.005775], [0.001142, 3.500828, 3.5041], [0.001142, 5.220103, 5.223375], [1.747284, 3.485158, 5.223375], [1.747284, 5.220103, 3.48843], [0.001142, 3.500828, 6.942651], [0.001142, 5.220103, 8.69602], [1.749879, 3.49429, 8.692238], [1.747284, 5.220103, 6.95832], [0.001142, 6.938138, 0.005775], [0.001142, 8.642835, 1.800643], [1.749879, 6.945916, 1.754512], [1.79601, 8.642835, 0.005775], [0.001142, 6.939379, 3.5041], [0.001142, 8.692748, 5.223375], [1.747284, 6.955048, 5.223375], [1.749879, 8.688966, 3.497562], [0.001142, 6.939379, 6.942651], [0.001142, 8.642835, 8.646107], [1.749879, 6.945916, 8.692238], [1.749879, 8.688966, 6.949188], [3.500707, 0.002503, 0.005775], [3.492928, 1.75124, 1.754512], [5.218742, 0.002503, 1.75073], [5.218742, 1.747458, 0.005775], [3.499466, 0.002503, 3.5041], [3.483797, 1.748645, 5.223375], [5.218742, 0.002503, 5.223375], [5.218742, 1.748645, 3.48843], [3.499466, 0.002503, 6.942651], [3.492928, 1.75124, 8.692238], [5.218742, 0.002503, 8.69602], [5.218742, 1.748645, 6.95832], [3.499466, 3.500828, 0.005775], [3.483797, 5.220103, 1.751917], [5.218742, 3.485158, 1.751917], [5.218742, 5.220103, 0.005775], [3.484189, 3.48555, 3.488822], [3.482693, 5.220103, 5.223375], [5.218742, 3.484055, 5.223375], [5.218742, 5.220103, 3.487327], [3.484189, 3.48555, 6.957928], [3.483797, 5.220103, 8.694833], [5.218742, 3.485158, 8.694833], [5.218742, 5.220103, 6.959423], [3.499466, 6.939379, 0.005775], [3.492928, 8.688966, 1.754512], [5.218742, 6.955048, 1.751917], [5.218742, 8.692748, 0.005775], [3.484189, 6.954656, 3.488822], [3.483797, 8.691561, 5.223375], [5.218742, 6.956151, 5.223375], [5.218742, 8.691561, 3.48843], [3.484189, 6.954656, 6.957928], [3.492928, 8.688966, 8.692238], [5.218742, 6.955048, 8.694833], [5.218742, 8.691561, 6.95832], [6.936776, 0.002503, 0.005775], [6.944555, 1.75124, 1.754512], [8.641474, 0.002503, 1.800643], [8.641474, 1.797371, 0.005775], [6.938017, 0.002503, 3.5041], [6.953687, 1.748645, 5.223375], [8.691386, 0.002503, 5.223375], [8.687605, 1.75124, 3.497562], [6.938017, 0.002503, 6.942651], [6.944555, 1.75124, 8.692238], [8.641474, 0.002503, 8.646107], [8.687605, 1.75124, 6.949188], [6.938017, 3.500828, 0.005775], [6.953687, 5.220103, 1.751917], [8.687605, 3.49429, 1.754512], [8.691386, 5.220103, 0.005775], [6.953295, 3.48555, 3.488822], [6.95479, 5.220103, 5.223375], [8.6902, 3.485158, 5.223375], [8.6902, 5.220103, 3.48843], [6.953295, 3.48555, 6.957928], [6.953687, 5.220103, 8.694833], [8.687605, 3.49429, 8.692238], [8.6902, 5.220103, 6.95832], [6.938017, 6.939379, 0.005775], [6.944555, 8.688966, 1.754512], [8.687605, 6.945916, 1.754512], [8.641474, 8.642835, 0.005775], [6.953295, 6.954656, 3.488822], [6.953687, 8.691561, 5.223375], [8.6902, 6.955048, 5.223375], [8.687605, 8.688966, 3.497562], [6.953295, 6.954656, 6.957928], [6.944555, 8.688966, 8.692238], [8.687605, 6.945916, 8.692238], [8.687605, 8.688966, 6.949188]]}}, {"cell": "clean Σ5(210) tilt boundary", "dft_version": "0.2.0", "k_mesh": [5, 4, 2], "energy_eV": -514375.4687607335, "stress_GPa": [[2.1371, 0.0001, -0.1348], [0.0001, 3.2277, -0.0637], [-0.1348, -0.0637, -0.5934]], "total_site_moment_bohr_magnetons": 72.12, "start_made_by": "relaxation in the learned potential PET-OMat", "start_angstrom": {"symbols": ["Ni", "Ni", "Ni", "Ni", "Ni", "Ni", "Ni", "Ni", "Ni", "Ni", "Ni", "Ni", "Ni", "Ni", "Ni", "Ni", "Ni", "Ni", "Ni", "Ni", "Ni", "Ni", "Ni", "Ni", "Ni", "Ni", "Ni", "Ni", "Ni", "Ni", "Ni", "Ni", "Ni", "Ni", "Ni", "Ni", "Ni", "Ni", "Ni", "Ni", "Ni", "Ni", "Ni", "Ni", "Ni", "Ni", "Ni", "Ni", "Ni", "Ni", "Ni", "Ni", "Ni", "Ni", "Ni", "Ni", "Ni", "Ni", "Ni", "Ni", "Ni", "Ni", "Ni", "Ni", "Ni", "Ni", "Ni", "Ni", "Ni", "Ni", "Ni", "Ni", "Ni", "Ni", "Ni", "Ni", "Ni", "Ni", "Ni", "Ni", "Ni", "Ni", "Ni", "Ni", "Ni", "Ni", "Ni", "Ni"], "cell": [[6.9568, 0.0, 0.0], [0.0, 7.777939, -0.0], [-0.028987, 1.490772, 17.769768]], "positions": [[1.725689, 1.976491, 14.00694], [3.465594, 3.524766, 14.529342], [1.725414, 5.067471, 15.390601], [1.724205, 2.766764, 16.230009], [3.46329, 4.294978, 16.908952], [6.940482, 1.99427, 17.748361], [1.750888, 2.046204, 0.839851], [3.490792, 3.594479, 1.362253], [3.485547, 1.214253, 2.464736], [1.741833, 2.018969, 4.109696], [1.741341, 7.460923, 3.548519], [6.948535, 8.245686, 12.904457], [1.735941, 1.999016, 11.820674], [3.474649, 3.552001, 11.259497], [3.475516, 1.204352, 10.425096], [1.737266, 2.798121, 9.601908], [1.737673, 8.230225, 8.861344], [3.477462, 2.002513, 8.084547], [1.73902, 3.568457, 7.284646], [1.739609, 1.229714, 6.507849], [3.479215, 2.772849, 5.767285], [3.480165, 0.477648, 4.944097], [3.464889, 5.86546, 14.00694], [5.204794, 7.413736, 14.529342], [3.464614, 8.956441, 15.390601], [3.463405, 6.655733, 16.230009], [5.20249, 8.183947, 16.908952], [1.722882, 5.88324, 17.748361], [3.490088, 5.935173, 0.839851], [5.229992, 7.483448, 1.362253], [5.224747, 5.103223, 2.464736], [3.481033, 5.907939, 4.109696], [3.480541, 3.571954, 3.548519], [1.730935, 4.356716, 12.904457], [3.475141, 5.887986, 11.820674], [5.213849, 7.44097, 11.259497], [5.214716, 5.093322, 10.425096], [3.476466, 6.68709, 9.601908], [3.476873, 4.341256, 8.861344], [5.216662, 5.891482, 8.084547], [3.47822, 7.457426, 7.284646], [3.478809, 5.118683, 6.507849], [5.218415, 6.661819, 5.767285], [5.219365, 4.366617, 4.944097], [5.204089, 1.976491, 14.00694], [6.943994, 3.524766, 14.529342], [5.203814, 5.067471, 15.390601], [5.202605, 2.766764, 16.230009], [6.94169, 4.294978, 16.908952], [3.462082, 1.99427, 17.748361], [5.229288, 2.046204, 0.839851], [6.969192, 3.594479, 1.362253], [6.963947, 1.214253, 2.464736], [5.220233, 2.018969, 4.109696], [5.219741, 7.460923, 3.548519], [3.470135, 8.245686, 12.904457], [5.214341, 1.999016, 11.820674], [6.953049, 3.552001, 11.259497], [6.953916, 1.204352, 10.425096], [5.215666, 2.798121, 9.601908], [5.216073, 8.230225, 8.861344], [6.955862, 2.002513, 8.084547], [5.21742, 3.568457, 7.284646], [5.218009, 1.229714, 6.507849], [6.957615, 2.772849, 5.767285], [6.958565, 0.477648, 4.944097], [6.943289, 5.86546, 14.00694], [1.726394, 7.413736, 14.529342], [6.943014, 8.956441, 15.390601], [6.941805, 6.655733, 16.230009], [1.72409, 8.183947, 16.908952], [5.201282, 5.88324, 17.748361], [6.968488, 5.935173, 0.839851], [1.751592, 7.483448, 1.362253], [1.746347, 5.103223, 2.464736], [6.959433, 5.907939, 4.109696], [6.958941, 3.571954, 3.548519], [5.209335, 4.356716, 12.904457], [6.953541, 5.887986, 11.820674], [1.735449, 7.44097, 11.259497], [1.736316, 5.093322, 10.425096], [6.954866, 6.68709, 9.601908], [6.955273, 4.341256, 8.861344], [1.738262, 5.891482, 8.084547], [6.95662, 7.457426, 7.284646], [6.957209, 5.118683, 6.507849], [1.740015, 6.661819, 5.767285], [1.740965, 4.366617, 4.944097]]}, "relaxed_by_dft_angstrom": {"symbols": ["Ni", "Ni", "Ni", "Ni", "Ni", "Ni", "Ni", "Ni", "Ni", "Ni", "Ni", "Ni", "Ni", "Ni", "Ni", "Ni", "Ni", "Ni", "Ni", "Ni", "Ni", "Ni", "Ni", "Ni", "Ni", "Ni", "Ni", "Ni", "Ni", "Ni", "Ni", "Ni", "Ni", "Ni", "Ni", "Ni", "Ni", "Ni", "Ni", "Ni", "Ni", "Ni", "Ni", "Ni", "Ni", "Ni", "Ni", "Ni", "Ni", "Ni", "Ni", "Ni", "Ni", "Ni", "Ni", "Ni", "Ni", "Ni", "Ni", "Ni", "Ni", "Ni", "Ni", "Ni", "Ni", "Ni", "Ni", "Ni", "Ni", "Ni", "Ni", "Ni", "Ni", "Ni", "Ni", "Ni", "Ni", "Ni", "Ni", "Ni", "Ni", "Ni", "Ni", "Ni", "Ni", "Ni", "Ni", "Ni"], "cell": [[6.9568, 0.0, 0.0], [0.0, 7.777939, 0.0], [-0.028987, 1.490772, 17.769768]], "positions": [[1.725985, 1.972552, 14.000252], [3.465675, 3.532944, 14.53777], [1.725301, 5.07047, 15.395501], [1.724402, 2.764962, 16.223142], [3.463093, 4.296779, 16.915819], [6.940594, 1.991271, 17.74346], [1.750807, 2.038026, 0.831423], [3.490496, 3.598417, 1.368941], [3.485881, 1.221099, 2.466996], [1.742325, 2.009432, 4.12137], [1.741879, 7.462393, 3.549347], [6.948201, 8.238841, 12.902197], [1.735403, 1.997546, 11.819846], [3.474157, 3.561537, 11.247823], [3.475233, 1.210341, 10.416541], [1.736974, 2.797215, 9.600503], [1.737571, 8.229402, 8.856808], [3.477402, 2.004237, 8.085435], [1.739079, 3.566733, 7.283758], [1.739711, 1.230537, 6.512385], [3.479508, 2.773755, 5.76869], [3.480449, 0.471659, 4.952652], [3.465185, 5.861522, 14.000252], [5.204875, 7.421913, 14.53777], [3.464501, 8.95944, 15.395501], [3.463602, 6.653932, 16.223142], [5.202293, 8.185749, 16.915819], [1.722994, 5.880241, 17.74346], [3.490007, 5.926995, 0.831423], [5.229696, 7.487387, 1.368941], [5.225081, 5.110068, 2.466996], [3.481525, 5.898402, 4.12137], [3.481079, 3.573424, 3.549347], [1.730601, 4.349871, 12.902197], [3.474603, 5.886515, 11.819846], [5.213357, 7.450507, 11.247823], [5.214433, 5.09931, 10.416541], [3.476174, 6.686184, 9.600503], [3.476771, 4.340433, 8.856808], [5.216602, 5.893207, 8.085435], [3.478279, 7.455702, 7.283758], [3.478911, 5.119506, 6.512385], [5.218708, 6.662724, 5.76869], [5.219649, 4.360629, 4.952652], [5.204385, 1.972552, 14.000252], [6.944075, 3.532944, 14.53777], [5.203701, 5.07047, 15.395501], [5.202802, 2.764962, 16.223142], [6.941493, 4.296779, 16.915819], [3.462194, 1.991271, 17.74346], [5.229207, 2.038026, 0.831423], [6.968896, 3.598417, 1.368941], [6.964281, 1.221099, 2.466996], [5.220725, 2.009432, 4.12137], [5.220279, 7.462393, 3.549347], [3.469801, 8.238841, 12.902197], [5.213803, 1.997546, 11.819846], [6.952557, 3.561537, 11.247823], [6.953633, 1.210341, 10.416541], [5.215374, 2.797215, 9.600503], [5.215971, 8.229402, 8.856808], [6.955802, 2.004237, 8.085435], [5.217479, 3.566733, 7.283758], [5.218111, 1.230537, 6.512385], [6.957908, 2.773755, 5.76869], [6.958849, 0.471659, 4.952652], [6.943585, 5.861522, 14.000252], [1.726475, 7.421913, 14.53777], [6.942901, 8.95944, 15.395501], [6.942002, 6.653932, 16.223142], [1.723893, 8.185749, 16.915819], [5.201394, 5.880241, 17.74346], [6.968407, 5.926995, 0.831423], [1.751296, 7.487387, 1.368941], [1.746681, 5.110068, 2.466996], [6.959925, 5.898402, 4.12137], [6.959479, 3.573424, 3.549347], [5.209001, 4.349871, 12.902197], [6.953003, 5.886515, 11.819846], [1.734957, 7.450507, 11.247823], [1.736033, 5.09931, 10.416541], [6.954574, 6.686184, 9.600503], [6.955171, 4.340433, 8.856808], [1.738202, 5.893207, 8.085435], [6.956679, 7.455702, 7.283758], [6.957311, 5.119506, 6.512385], [1.740308, 6.662724, 5.76869], [1.741249, 4.360629, 4.952652]]}}, {"cell": "Σ5(210) tilt boundary with one Te", "site": "in place of one Ni, 0.0 Å from site 3, 12 neighbours at 2.62–2.70 Å and the next at 3.48", "energy_from_the_grain_eV": -1.069, "dft_version": "0.2.0", "k_mesh": [5, 4, 2], "energy_eV": -515525.05786786857, "stress_GPa": [[0.4905, 0.0004, -0.1276], [0.0004, 1.5847, -0.0533], [-0.1276, -0.0533, -2.9303]], "total_site_moment_bohr_magnetons": 69.12, "start_made_by": "relaxation in the learned potential PET-OMat", "start_angstrom": {"symbols": ["Ni", "Ni", "Ni", "Ni", "Ni", "Ni", "Ni", "Ni", "Ni", "Ni", "Ni", "Ni", "Ni", "Ni", "Ni", "Ni", "Ni", "Ni", "Ni", "Ni", "Ni", "Ni", "Ni", "Ni", "Ni", "Ni", "Ni", "Ni", "Ni", "Ni", "Ni", "Ni", "Ni", "Ni", "Ni", "Ni", "Ni", "Ni", "Ni", "Ni", "Ni", "Ni", "Ni", "Ni", "Ni", "Ni", "Ni", "Ni", "Ni", "Ni", "Ni", "Ni", "Ni", "Ni", "Ni", "Te", "Ni", "Ni", "Ni", "Ni", "Ni", "Ni", "Ni", "Ni", "Ni", "Ni", "Ni", "Ni", "Ni", "Ni", "Ni", "Ni", "Ni", "Ni", "Ni", "Ni", "Ni", "Ni", "Ni", "Ni", "Ni", "Ni", "Ni", "Ni", "Ni", "Ni", "Ni", "Ni"], "cell": [[6.9568, 0.0, 0.0], [0.0, 7.777939, 0.0], [-0.028987, 1.490772, 17.769768]], "positions": [[1.679904, 2.008191, 14.033094], [3.465553, 3.523109, 14.587086], [1.716345, 5.065106, 15.42767], [1.719879, 2.773367, 16.269217], [3.463176, 4.30522, 16.941712], [6.940732, 2.006577, 17.785376], [1.747717, 2.056777, 0.871328], [3.489982, 3.614315, 1.381474], [3.485127, 1.230264, 2.487204], [1.741478, 2.018515, 4.115706], [1.742043, 7.467551, 3.565462], [6.948792, 8.230763, 12.911153], [1.685836, 2.022657, 11.802624], [3.474813, 3.541118, 11.214291], [3.476227, 1.234499, 10.333864], [1.732948, 2.791878, 9.571317], [1.735741, 8.227311, 8.814933], [3.47773, 2.010383, 8.046009], [1.738929, 3.568206, 7.265639], [1.738999, 1.233803, 6.491598], [3.479395, 2.778923, 5.756115], [3.479982, 0.477589, 4.952409], [3.464558, 5.808995, 14.033378], [5.242864, 7.415629, 14.636662], [3.463606, 8.998478, 15.495692], [3.463536, 6.657461, 16.255738], [5.205258, 8.194383, 16.969869], [1.724866, 5.890156, 17.768482], [3.490097, 5.943194, 0.860555], [5.229753, 7.505156, 1.39833], [5.222205, 5.116639, 2.480652], [3.481238, 5.905262, 4.12199], [3.48023, 3.58214, 3.553316], [1.726859, 4.332822, 12.908971], [3.474305, 5.823867, 11.799273], [5.252839, 7.435722, 11.164346], [5.222294, 5.083077, 10.396329], [3.476503, 6.675236, 9.579712], [3.477017, 4.334399, 8.840972], [5.2144, 5.887558, 8.071463], [3.47833, 7.455103, 7.2708], [3.479012, 5.119974, 6.504332], [5.217545, 6.662472, 5.767462], [5.219176, 4.367546, 4.948016], [5.249633, 2.008368, 14.032677], [6.943957, 3.559473, 14.586068], [5.212288, 5.064726, 15.42734], [5.207442, 2.773201, 16.269399], [6.941505, 4.302123, 16.954558], [3.462196, 2.018692, 17.79871], [5.231844, 2.056774, 0.871336], [6.968711, 3.61972, 1.385551], [6.964394, 1.22804, 2.48684], [5.220796, 2.018531, 4.115316], [5.218304, 7.467987, 3.565475], [3.469734, 8.193246, 12.908674], [5.264454, 2.023154, 11.802335], [6.95328, 3.578763, 11.211117], [6.9541, 1.209177, 10.366971], [5.21986, 2.792214, 9.5713], [5.218485, 8.227128, 8.815102], [6.955969, 2.003867, 8.057542], [5.217744, 3.568298, 7.265652], [5.218871, 1.233727, 6.491414], [6.957859, 2.778144, 5.758928], [6.958639, 0.476912, 4.950798], [6.943276, 5.862647, 14.008024], [1.688097, 7.415942, 14.636216], [6.942615, 8.970515, 15.457817], [6.941902, 6.648466, 16.26786], [1.7205, 8.194162, 16.969873], [5.199544, 5.889779, 17.768402], [6.967891, 5.942946, 0.867165], [1.750737, 7.504756, 1.398178], [1.748834, 5.117374, 2.481023], [6.95943, 5.905997, 4.118767], [6.958633, 3.581869, 3.555316], [5.212565, 4.333008, 12.908811], [6.953478, 5.878362, 11.82148], [1.696736, 7.435397, 11.163519], [1.728996, 5.082572, 10.39614], [6.95473, 6.665927, 9.566505], [6.955553, 4.333581, 8.82864], [1.740539, 5.887506, 8.071456], [6.956633, 7.454203, 7.26622], [6.957206, 5.121453, 6.500169], [1.741278, 6.662443, 5.767571], [1.741162, 4.367794, 4.947987]]}, "relaxed_by_dft_angstrom": {"symbols": ["Ni", "Ni", "Ni", "Ni", "Ni", "Ni", "Ni", "Ni", "Ni", "Ni", "Ni", "Ni", "Ni", "Ni", "Ni", "Ni", "Ni", "Ni", "Ni", "Ni", "Ni", "Ni", "Ni", "Ni", "Ni", "Ni", "Ni", "Ni", "Ni", "Ni", "Ni", "Ni", "Ni", "Ni", "Ni", "Ni", "Ni", "Ni", "Ni", "Ni", "Ni", "Ni", "Ni", "Ni", "Ni", "Ni", "Ni", "Ni", "Ni", "Ni", "Ni", "Ni", "Ni", "Ni", "Ni", "Te", "Ni", "Ni", "Ni", "Ni", "Ni", "Ni", "Ni", "Ni", "Ni", "Ni", "Ni", "Ni", "Ni", "Ni", "Ni", "Ni", "Ni", "Ni", "Ni", "Ni", "Ni", "Ni", "Ni", "Ni", "Ni", "Ni", "Ni", "Ni", "Ni", "Ni", "Ni", "Ni"], "cell": [[6.9568, 0.0, 0.0], [0.0, 7.777939, 0.0], [-0.028987, 1.490772, 17.769768]], "positions": [[1.673997, 2.006032, 14.034309], [3.465027, 3.523428, 14.587279], [1.719244, 5.063957, 15.427779], [1.721791, 2.773843, 16.272266], [3.462704, 4.304532, 16.944533], [6.940067, 2.009475, 17.787934], [1.749335, 2.056916, 0.873772], [3.490256, 3.612533, 1.383605], [3.485749, 1.227519, 2.484957], [1.742375, 2.022563, 4.112409], [1.74191, 7.47024, 3.56561], [6.94826, 8.231434, 12.91012], [1.679683, 2.019091, 11.802702], [3.47472, 3.53827, 11.214999], [3.476289, 1.23457, 10.335115], [1.735855, 2.791625, 9.570102], [1.736661, 8.229508, 8.811199], [3.477714, 2.009929, 8.044216], [1.739116, 3.570001, 7.264137], [1.739118, 1.235203, 6.489057], [3.479656, 2.78099, 5.755395], [3.480494, 0.481941, 4.94913], [3.464543, 5.817719, 14.034277], [5.25282, 7.405977, 14.652545], [3.463362, 8.999972, 15.494306], [3.463032, 6.657684, 16.261338], [5.204387, 8.196563, 16.973026], [1.724469, 5.890884, 17.769972], [3.489516, 5.943348, 0.86765], [5.230969, 7.503885, 1.399719], [5.221611, 5.116156, 2.481972], [3.481504, 5.909452, 4.119469], [3.481095, 3.586725, 3.555098], [1.723004, 4.333704, 12.910024], [3.475105, 5.826591, 11.79964], [5.260452, 7.424941, 11.149211], [5.219936, 5.079056, 10.396222], [3.476599, 6.675319, 9.577397], [3.477057, 4.334396, 8.837607], [5.214426, 5.88854, 8.071335], [3.478478, 7.456691, 7.267215], [3.478981, 5.121699, 6.500698], [5.217639, 6.664675, 5.766003], [5.221122, 4.371514, 4.945562], [5.254821, 2.005952, 14.033641], [6.943251, 3.55113, 14.589112], [5.2089, 5.063895, 15.4276], [5.204243, 2.773673, 16.271956], [6.940999, 4.30305, 16.95291], [3.461697, 2.01549, 17.800098], [5.229837, 2.056851, 0.87356], [6.96847, 3.61591, 1.385567], [6.964071, 1.229756, 2.485521], [5.220842, 2.022558, 4.112497], [5.220124, 7.470222, 3.565606], [3.469808, 8.202165, 12.911562], [5.270938, 2.0192, 11.802105], [6.953315, 3.569679, 11.209163], [6.954132, 1.208878, 10.359339], [5.217332, 2.791758, 9.569863], [5.217752, 8.229438, 8.81117], [6.956161, 2.006603, 8.055602], [5.217855, 3.570008, 7.264064], [5.219104, 1.235192, 6.489087], [6.958031, 2.780345, 5.757053], [6.958887, 0.480624, 4.949459], [6.943429, 5.855241, 14.010388], [1.67719, 7.406539, 14.652114], [6.942296, 8.972855, 15.466946], [6.941628, 6.649105, 16.271521], [1.720657, 8.196519, 16.973114], [5.19914, 5.891018, 17.769913], [6.968021, 5.942401, 0.872374], [1.749218, 7.503987, 1.399731], [1.749745, 5.11606, 2.481915], [6.959951, 5.909642, 4.116001], [6.959473, 3.584514, 3.554645], [5.216558, 4.33362, 12.909646], [6.953082, 5.870245, 11.820529], [1.689139, 7.424457, 11.148707], [1.731165, 5.078976, 10.396326], [6.954804, 6.66594, 9.565204], [6.955474, 4.334004, 8.828616], [1.740797, 5.888585, 8.071425], [6.956899, 7.456452, 7.264137], [6.957473, 5.122596, 6.499616], [1.741527, 6.664675, 5.76599], [1.739856, 4.371457, 4.945553]]}}, {"cell": "Σ5(210) tilt boundary with one Te", "site": "in place of one Ni, 0.1 Å from site 1, with like sites only 2.18 Å apart, 10 neighbours at 2.29–2.72 Å and the next at 3.40", "energy_from_the_grain_eV": -0.898, "dft_version": "0.2.0", "k_mesh": [5, 4, 2], "energy_eV": -515524.88631182787, "stress_GPa": [[0.2319, 0.0026, -0.1258], [0.0026, 1.2812, 0.0302], [-0.1258, 0.0302, -2.9332]], "total_site_moment_bohr_magnetons": 68.8, "start_made_by": "relaxation in the learned potential PET-OMat", "start_angstrom": {"symbols": ["Ni", "Ni", "Ni", "Ni", "Ni", "Ni", "Ni", "Ni", "Ni", "Ni", "Ni", "Ni", "Ni", "Ni", "Ni", "Ni", "Ni", "Ni", "Ni", "Ni", "Ni", "Ni", "Ni", "Ni", "Ni", "Ni", "Ni", "Ni", "Ni", "Ni", "Ni", "Ni", "Ni", "Ni", "Ni", "Ni", "Ni", "Ni", "Ni", "Ni", "Ni", "Ni", "Ni", "Ni", "Ni", "Ni", "Ni", "Ni", "Ni", "Ni", "Ni", "Ni", "Ni", "Ni", "Ni", "Ni", "Ni", "Ni", "Ni", "Ni", "Ni", "Ni", "Ni", "Ni", "Ni", "Ni", "Ni", "Ni", "Ni", "Ni", "Ni", "Ni", "Ni", "Ni", "Ni", "Ni", "Ni", "Ni", "Te", "Ni", "Ni", "Ni", "Ni", "Ni", "Ni", "Ni", "Ni", "Ni"], "cell": [[6.9568, 0.0, 0.0], [0.0, 7.777939, 0.0], [-0.028987, 1.490772, 17.769768]], "positions": [[1.743153, 1.951331, 14.021353], [3.465332, 3.511399, 14.615729], [1.755406, 5.050289, 15.459015], [1.723178, 2.745267, 16.250764], [3.46289, 4.275467, 16.970611], [6.940599, 1.983423, 17.764633], [1.747605, 2.033333, 0.852438], [3.490112, 3.592063, 1.395575], [3.485437, 1.224025, 2.47386], [1.742615, 2.025314, 4.107697], [1.742075, 7.47673, 3.552117], [6.947222, 8.357283, 12.930831], [1.762301, 2.021181, 11.824745], [3.474767, 3.573132, 11.214807], [3.475814, 1.259295, 10.36781], [1.733532, 2.798155, 9.579988], [1.743989, 8.245824, 8.815662], [3.477723, 2.015426, 8.054942], [1.735725, 3.575081, 7.2654], [1.740074, 1.244059, 6.48658], [3.479611, 2.785076, 5.759567], [3.480347, 0.4873, 4.941293], [3.464659, 5.852764, 14.024747], [5.19453, 7.41211, 14.594503], [3.464248, 8.942052, 15.432349], [3.463557, 6.641036, 16.259888], [5.200566, 8.176266, 16.949611], [1.728284, 5.876271, 17.781304], [3.489655, 5.924609, 0.863223], [5.228564, 7.487368, 1.383393], [5.222863, 5.11029, 2.48245], [3.481382, 5.913899, 4.111719], [3.480576, 3.590268, 3.56229], [1.809442, 4.273414, 12.95937], [3.475297, 5.893841, 11.831651], [5.143325, 7.514609, 11.195864], [5.174989, 5.092053, 10.367461], [3.476772, 6.696281, 9.570865], [3.477271, 4.336333, 8.806599], [5.210742, 5.902347, 8.052993], [3.478323, 7.467147, 7.259557], [3.478963, 5.129814, 6.487869], [5.217502, 6.674009, 5.753804], [5.222576, 4.37376, 4.946768], [5.186789, 1.951345, 14.02152], [6.943936, 3.486066, 14.58254], [5.172223, 5.050075, 15.459473], [5.204049, 2.745121, 16.25094], [6.941198, 4.287909, 16.934283], [3.462271, 1.980532, 17.767711], [5.23192, 2.033308, 0.852808], [6.968785, 3.592292, 1.38119], [6.964134, 1.222723, 2.473957], [5.220109, 2.02529, 4.107658], [5.218943, 7.476831, 3.552182], [3.46996, 8.229356, 12.928527], [5.186601, 2.021806, 11.824983], [6.952475, 3.51848, 11.233234], [6.953967, 1.228752, 10.396981], [5.219344, 2.7981, 9.579968], [5.210262, 8.24564, 8.815507], [6.956041, 2.007676, 8.065259], [5.221122, 3.575218, 7.26552], [5.217975, 1.243886, 6.486641], [6.957719, 2.785482, 5.759221], [6.958793, 0.488395, 4.937651], [6.942281, 5.817628, 14.155418], [1.735574, 7.412307, 14.594914], [6.942664, 8.938333, 15.422497], [6.941653, 6.65339, 16.302637], [1.725441, 8.176201, 16.949569], [5.196089, 5.876437, 17.781732], [6.9682, 5.927852, 0.880255], [1.751844, 7.48749, 1.383252], [1.748229, 5.109785, 2.482552], [6.959729, 5.913265, 4.110566], [6.958932, 3.586718, 3.552647], [5.129987, 4.274766, 12.962183], [6.953385, 5.942225, 11.873649], [1.806087, 7.514098, 11.195009], [1.777067, 5.091974, 10.366918], [6.954661, 6.716023, 9.521871], [6.955504, 4.340154, 8.821247], [1.744565, 5.902309, 8.053039], [6.956986, 7.472692, 7.244838], [6.957453, 5.133775, 6.495112], [1.741486, 6.673986, 5.753712], [1.738187, 4.37367, 4.946765]]}, "relaxed_by_dft_angstrom": {"symbols": ["Ni", "Ni", "Ni", "Ni", "Ni", "Ni", "Ni", "Ni", "Ni", "Ni", "Ni", "Ni", "Ni", "Ni", "Ni", "Ni", "Ni", "Ni", "Ni", "Ni", "Ni", "Ni", "Ni", "Ni", "Ni", "Ni", "Ni", "Ni", "Ni", "Ni", "Ni", "Ni", "Ni", "Ni", "Ni", "Ni", "Ni", "Ni", "Ni", "Ni", "Ni", "Ni", "Ni", "Ni", "Ni", "Ni", "Ni", "Ni", "Ni", "Ni", "Ni", "Ni", "Ni", "Ni", "Ni", "Ni", "Ni", "Ni", "Ni", "Ni", "Ni", "Ni", "Ni", "Ni", "Ni", "Ni", "Ni", "Ni", "Ni", "Ni", "Ni", "Ni", "Ni", "Ni", "Ni", "Ni", "Ni", "Ni", "Te", "Ni", "Ni", "Ni", "Ni", "Ni", "Ni", "Ni", "Ni", "Ni"], "cell": [[6.9568, 0.0, 0.0], [0.0, 7.777939, 0.0], [-0.028987, 1.490772, 17.769768]], "positions": [[1.744262, 1.950582, 14.026103], [3.465344, 3.51259, 14.612029], [1.756187, 5.052242, 15.46105], [1.722208, 2.749996, 16.254834], [3.462265, 4.277668, 16.97009], [6.940198, 1.985805, 17.767445], [1.747828, 2.034918, 0.85631], [3.490052, 3.59295, 1.394868], [3.485664, 1.224333, 2.473064], [1.743506, 2.029772, 4.103597], [1.742271, 7.481545, 3.552273], [6.947321, 8.359177, 12.938069], [1.758277, 2.011981, 11.82667], [3.474375, 3.561716, 11.220879], [3.475864, 1.252149, 10.374177], [1.735846, 2.793269, 9.579898], [1.746604, 8.245683, 8.81069], [3.477805, 2.015116, 8.056272], [1.736921, 3.578115, 7.2674], [1.739413, 1.247371, 6.483834], [3.479656, 2.787994, 5.758897], [3.480608, 0.491875, 4.939558], [3.465002, 5.858643, 14.026009], [5.196274, 7.408169, 14.598261], [3.463789, 8.944905, 15.435433], [3.462813, 6.643572, 16.260201], [5.200013, 8.179006, 16.949694], [1.726593, 5.878236, 17.784336], [3.489545, 5.926243, 0.862507], [5.228843, 7.485252, 1.384391], [5.223163, 5.110179, 2.481713], [3.481612, 5.918491, 4.109991], [3.481175, 3.593655, 3.561405], [1.824354, 4.261148, 12.961496], [3.474824, 5.882229, 11.829364], [5.137309, 7.507581, 11.187502], [5.173359, 5.085882, 10.363932], [3.47693, 6.695938, 9.56585], [3.477398, 4.335765, 8.80906], [5.209286, 5.904485, 8.048701], [3.478685, 7.470566, 7.254904], [3.479192, 5.132772, 6.487678], [5.217851, 6.676988, 5.751697], [5.222084, 4.377597, 4.946256], [5.185546, 1.949904, 14.026086], [6.943233, 3.479979, 14.593753], [5.171075, 5.052265, 15.462526], [5.204029, 2.749855, 16.25496], [6.9411, 4.291322, 16.938188], [3.461718, 1.983408, 17.770109], [5.231269, 2.034965, 0.856202], [6.968534, 3.592149, 1.384971], [6.964009, 1.222948, 2.474946], [5.219777, 2.029782, 4.103681], [5.220054, 7.481518, 3.552332], [3.469496, 8.2249, 12.929979], [5.191207, 2.013108, 11.826693], [6.953204, 3.501096, 11.222756], [6.953816, 1.225057, 10.39058], [5.21728, 2.793677, 9.579982], [5.207937, 8.24562, 8.811209], [6.956081, 2.00903, 8.062486], [5.220206, 3.578104, 7.267273], [5.218961, 1.247356, 6.483986], [6.958125, 2.789869, 5.758533], [6.958995, 0.492955, 4.935965], [6.94123, 5.816142, 14.161466], [1.733104, 7.407861, 14.597806], [6.942503, 8.940056, 15.424061], [6.941238, 6.655594, 16.3023], [1.725014, 8.178936, 16.949619], [5.196694, 5.878383, 17.784629], [6.967863, 5.92928, 0.879209], [1.751413, 7.48515, 1.384346], [1.748041, 5.110091, 2.48161], [6.960047, 5.917594, 4.10745], [6.959575, 3.591219, 3.554778], [5.114655, 4.262281, 12.964098], [6.954926, 5.942339, 11.873162], [1.812452, 7.507588, 11.185197], [1.778779, 5.085761, 10.362306], [6.955182, 6.718332, 9.515058], [6.955557, 4.341509, 8.822858], [1.746467, 5.904584, 8.048376], [6.957022, 7.474011, 7.245941], [6.957552, 5.136028, 6.494116], [1.741614, 6.677023, 5.7516], [1.739062, 4.377581, 4.946263]]}}, {"cell": "Σ5(210) tilt boundary with one Te", "site": "in place of one Ni, 0.2 Å from site 2, 11 neighbours at 2.47–2.75 Å and the next at 3.15", "energy_from_the_grain_eV": -0.671, "dft_version": "0.2.0", "k_mesh": [5, 4, 2], "energy_eV": -515524.68383340014, "stress_GPa": [[0.3214, 0.0022, -0.1326], [0.0022, 1.2973, 0.0381], [-0.1326, 0.0381, -2.3952]], "total_site_moment_bohr_magnetons": 69.09, "start_made_by": "relaxation in the learned potential PET-OMat", "start_angstrom": {"symbols": ["Ni", "Te", "Ni", "Ni", "Ni", "Ni", "Ni", "Ni", "Ni", "Ni", "Ni", "Ni", "Ni", "Ni", "Ni", "Ni", "Ni", "Ni", "Ni", "Ni", "Ni", "Ni", "Ni", "Ni", "Ni", "Ni", "Ni", "Ni", "Ni", "Ni", "Ni", "Ni", "Ni", "Ni", "Ni", "Ni", "Ni", "Ni", "Ni", "Ni", "Ni", "Ni", "Ni", "Ni", "Ni", "Ni", "Ni", "Ni", "Ni", "Ni", "Ni", "Ni", "Ni", "Ni", "Ni", "Ni", "Ni", "Ni", "Ni", "Ni", "Ni", "Ni", "Ni", "Ni", "Ni", "Ni", "Ni", "Ni", "Ni", "Ni", "Ni", "Ni", "Ni", "Ni", "Ni", "Ni", "Ni", "Ni", "Ni", "Ni", "Ni", "Ni", "Ni", "Ni", "Ni", "Ni", "Ni", "Ni"], "cell": [[6.9568, 0.0, 0.0], [0.0, 7.777939, 0.0], [-0.028987, 1.490772, 17.769768]], "positions": [[1.632661, 1.928304, 13.993967], [3.467969, 3.553319, 14.360352], [1.701891, 5.116055, 15.447657], [1.69398, 2.7455, 16.273141], [3.462565, 4.289173, 16.959311], [6.940741, 1.983904, 17.796609], [1.753442, 2.037337, 0.86172], [3.490175, 3.593577, 1.399624], [3.485689, 1.222824, 2.486703], [1.742456, 2.016675, 4.12848], [1.740997, 7.469917, 3.565317], [6.948243, 8.200535, 12.87994], [1.724148, 1.991527, 11.797163], [3.474647, 3.562319, 11.202268], [3.475768, 1.212233, 10.406398], [1.739993, 2.797563, 9.582748], [1.739146, 8.230827, 8.848661], [3.477347, 2.00534, 8.078721], [1.739636, 3.570285, 7.277929], [1.739938, 1.234367, 6.512067], [3.479053, 2.777485, 5.773347], [3.480145, 0.478233, 4.960106], [3.464446, 6.008878, 13.995975], [5.241438, 7.429909, 14.578554], [3.46394, 8.901968, 15.408273], [3.463302, 6.643086, 16.275318], [5.195022, 8.172432, 16.958607], [1.722092, 5.879094, 17.788614], [3.489837, 5.924291, 0.877377], [5.223393, 7.49019, 1.393419], [5.225928, 5.108475, 2.493327], [3.480984, 5.907015, 4.126166], [3.480231, 3.581379, 3.569443], [1.6261, 4.3725, 12.832843], [3.47486, 5.872669, 11.805104], [5.201999, 7.448926, 11.233214], [5.217462, 5.106889, 10.388222], [3.476446, 6.687178, 9.589367], [3.476912, 4.346783, 8.837001], [5.216687, 5.898092, 8.073779], [3.478405, 7.459144, 7.282296], [3.478879, 5.125552, 6.508039], [5.21854, 6.668416, 5.77131], [5.21927, 4.36794, 4.960517], [5.298164, 1.926051, 13.993977], [6.943346, 3.556469, 14.605419], [5.226412, 5.116741, 15.447756], [5.233083, 2.74552, 16.273228], [6.941654, 4.299162, 16.965094], [3.462057, 1.982213, 17.761986], [5.225961, 2.037394, 0.861167], [6.968413, 3.596974, 1.400905], [6.963635, 1.222664, 2.49089], [5.219555, 2.016639, 4.128632], [5.219516, 7.46978, 3.565255], [3.470527, 8.247294, 12.886023], [5.225335, 1.992306, 11.796685], [6.953331, 3.55703, 11.177701], [6.954117, 1.198447, 10.398333], [5.212612, 2.797642, 9.582427], [5.214815, 8.230987, 8.84875], [6.955924, 2.005452, 8.080804], [5.216763, 3.570115, 7.277737], [5.217648, 1.234625, 6.511995], [6.957962, 2.77656, 5.775854], [6.958541, 0.479088, 4.959394], [6.943463, 5.876366, 14.000798], [1.689591, 7.43058, 14.578498], [6.942936, 8.945659, 15.471746], [6.942186, 6.657257, 16.266286], [1.730896, 8.172502, 16.958901], [5.202301, 5.879043, 17.788312], [6.967848, 5.927594, 0.874652], [1.7568, 7.489891, 1.393701], [1.745135, 5.10917, 2.493259], [6.95961, 5.906981, 4.126125], [6.958483, 3.579357, 3.57178], [5.315369, 4.371634, 12.830661], [6.95302, 5.90883, 11.797962], [1.747293, 7.448779, 11.232925], [1.733986, 5.106791, 10.388577], [6.95464, 6.686914, 9.58398], [6.955438, 4.34454, 8.832402], [1.738334, 5.898183, 8.073946], [6.95656, 7.46091, 7.279665], [6.957116, 5.125729, 6.50672], [1.740169, 6.668377, 5.771498], [1.740878, 4.368005, 4.960478]]}, "relaxed_by_dft_angstrom": {"symbols": ["Ni", "Te", "Ni", "Ni", "Ni", "Ni", "Ni", "Ni", "Ni", "Ni", "Ni", "Ni", "Ni", "Ni", "Ni", "Ni", "Ni", "Ni", "Ni", "Ni", "Ni", "Ni", "Ni", "Ni", "Ni", "Ni", "Ni", "Ni", "Ni", "Ni", "Ni", "Ni", "Ni", "Ni", "Ni", "Ni", "Ni", "Ni", "Ni", "Ni", "Ni", "Ni", "Ni", "Ni", "Ni", "Ni", "Ni", "Ni", "Ni", "Ni", "Ni", "Ni", "Ni", "Ni", "Ni", "Ni", "Ni", "Ni", "Ni", "Ni", "Ni", "Ni", "Ni", "Ni", "Ni", "Ni", "Ni", "Ni", "Ni", "Ni", "Ni", "Ni", "Ni", "Ni", "Ni", "Ni", "Ni", "Ni", "Ni", "Ni", "Ni", "Ni", "Ni", "Ni", "Ni", "Ni", "Ni", "Ni"], "cell": [[6.9568, 0.0, 0.0], [0.0, 7.777939, 0.0], [-0.028987, 1.490772, 17.769768]], "positions": [[1.626536, 1.920912, 13.99828], [3.467386, 3.538797, 14.343047], [1.697039, 5.117091, 15.450323], [1.690538, 2.743704, 16.279149], [3.462713, 4.290227, 16.953624], [6.940238, 1.983263, 17.795604], [1.751722, 2.03823, 0.864931], [3.49025, 3.589876, 1.397075], [3.485683, 1.219982, 2.487508], [1.743132, 2.018359, 4.127325], [1.741282, 7.471308, 3.564784], [6.948182, 8.208775, 12.882589], [1.725957, 1.990917, 11.800141], [3.474569, 3.562374, 11.198122], [3.475181, 1.213487, 10.40575], [1.73957, 2.799175, 9.584343], [1.738691, 8.232093, 8.848628], [3.477366, 2.005559, 8.077815], [1.739748, 3.571116, 7.278348], [1.740003, 1.235544, 6.510456], [3.479445, 2.779451, 5.773333], [3.480335, 0.479692, 4.958455], [3.464118, 6.012856, 13.999634], [5.241974, 7.424114, 14.576386], [3.464407, 8.898499, 15.416687], [3.463164, 6.641369, 16.277951], [5.19572, 8.170086, 16.955898], [1.71995, 5.878976, 17.79213], [3.489662, 5.924861, 0.879311], [5.224891, 7.486479, 1.39248], [5.225356, 5.107441, 2.493024], [3.481431, 5.908096, 4.123917], [3.480957, 3.58021, 3.567502], [1.6164, 4.381155, 12.819255], [3.475038, 5.881852, 11.80825], [5.201727, 7.448682, 11.235858], [5.21605, 5.107669, 10.389293], [3.476133, 6.686704, 9.587966], [3.476756, 4.347299, 8.837839], [5.216525, 5.898795, 8.0734], [3.478228, 7.460738, 7.281095], [3.478866, 5.126615, 6.506732], [5.21903, 6.66962, 5.769989], [5.218778, 4.369462, 4.95962], [5.304924, 1.919485, 13.997727], [6.943888, 3.551876, 14.600545], [5.231108, 5.117444, 15.449644], [5.235829, 2.74351, 16.278672], [6.940979, 4.300803, 16.965621], [3.461934, 1.986645, 17.769228], [5.227629, 2.038144, 0.86482], [6.968567, 3.595315, 1.402072], [6.963837, 1.219962, 2.492876], [5.219698, 2.01836, 4.127364], [5.220609, 7.47129, 3.564775], [3.47095, 8.246057, 12.884345], [5.22354, 1.990846, 11.79944], [6.952892, 3.55713, 11.184059], [6.953905, 1.199228, 10.399706], [5.21288, 2.799155, 9.584021], [5.21492, 8.23209, 8.848556], [6.955808, 2.006276, 8.081647], [5.216758, 3.57119, 7.278305], [5.217702, 1.235535, 6.510497], [6.957798, 2.778001, 5.775374], [6.95873, 0.480923, 4.958814], [6.943859, 5.870281, 14.001018], [1.688532, 7.424788, 14.576965], [6.942957, 8.942229, 15.474667], [6.941737, 6.656498, 16.264578], [1.730158, 8.170156, 16.956099], [5.203766, 5.87904, 17.792016], [6.968133, 5.925618, 0.874555], [1.755623, 7.486567, 1.392568], [1.745852, 5.107465, 2.493078], [6.959834, 5.908175, 4.125171], [6.959375, 3.580388, 3.572293], [5.324925, 4.379165, 12.817304], [6.952386, 5.912601, 11.796413], [1.746725, 7.448523, 11.236528], [1.734631, 5.107786, 10.389967], [6.954721, 6.689294, 9.583289], [6.955332, 4.345118, 8.834262], [1.738328, 5.898725, 8.073521], [6.956681, 7.461981, 7.279298], [6.95729, 5.126119, 6.506639], [1.739843, 6.669616, 5.770023], [1.741929, 4.369441, 4.959672]]}}, {"cell": "clean Σ9(221) tilt boundary", "dft_version": "0.2.0", "k_mesh": [5, 5, 2], "energy_eV": -561138.5082560682, "stress_GPa": [[1.4584, -0.0, 0.0], [-0.0, -0.1694, -0.0], [0.0, -0.0, -0.5328]], "total_site_moment_bohr_magnetons": 76.3, "start_made_by": "relaxation in the learned potential PET-OMat", "start_angstrom": {"symbols": ["Ni", "Ni", "Ni", "Ni", "Ni", "Ni", "Ni", "Ni", "Ni", "Ni", "Ni", "Ni", "Ni", "Ni", "Ni", "Ni", "Ni", "Ni", "Ni", "Ni", "Ni", "Ni", "Ni", "Ni", "Ni", "Ni", "Ni", "Ni", "Ni", "Ni", "Ni", "Ni", "Ni", "Ni", "Ni", "Ni", "Ni", "Ni", "Ni", "Ni", "Ni", "Ni", "Ni", "Ni", "Ni", "Ni", "Ni", "Ni", "Ni", "Ni", "Ni", "Ni", "Ni", "Ni", "Ni", "Ni", "Ni", "Ni", "Ni", "Ni", "Ni", "Ni", "Ni", "Ni", "Ni", "Ni", "Ni", "Ni", "Ni", "Ni", "Ni", "Ni", "Ni", "Ni", "Ni", "Ni", "Ni", "Ni", "Ni", "Ni", "Ni", "Ni", "Ni", "Ni", "Ni", "Ni", "Ni", "Ni", "Ni", "Ni", "Ni", "Ni", "Ni", "Ni", "Ni", "Ni"], "cell": [[7.378801, -0.0, -0.0], [0.0, 7.378801, -0.0], [0.0, 0.0, 19.057389]], "positions": [[3.07473, 4.954453, 14.376013], [4.304531, 1.265053, 15.427289], [3.07473, 3.251976, 15.909833], [4.304531, 5.379614, 16.408877], [3.07473, 7.372618, 17.054974], [4.304531, 2.057032, 17.678856], [3.07473, 4.133414, 18.191449], [4.304531, 6.157367, 18.790021], [0.61513, 0.814702, 0.331964], [1.84493, 2.904012, 0.885254], [0.61513, 4.940148, 1.484586], [1.84493, 6.964101, 2.083158], [0.61513, 1.661682, 2.595752], [1.84493, 3.724896, 3.219634], [0.61513, 5.717901, 3.86573], [1.84493, 0.466738, 4.364774], [1.84493, 6.941376, 13.893469], [3.07473, 1.690213, 13.394425], [1.84493, 3.683218, 12.748328], [3.07473, 5.746432, 12.124446], [1.84493, 0.444014, 11.611853], [3.07473, 2.467966, 11.013281], [1.84493, 4.504102, 10.413949], [3.07473, 6.593412, 9.860659], [1.84493, 1.250748, 9.261327], [3.07473, 3.2747, 8.662755], [1.84493, 5.351082, 8.150161], [3.07473, 0.035496, 7.526279], [1.84493, 2.0285, 6.880183], [3.07473, 4.156139, 6.381139], [1.84493, 6.143061, 5.898594], [3.07473, 2.453661, 4.847318], [5.534331, 4.954453, 14.376013], [6.764131, 1.265053, 15.427289], [5.534331, 3.251976, 15.909833], [6.764131, 5.379614, 16.408877], [5.534331, 7.372618, 17.054974], [6.764131, 2.057032, 17.678856], [5.534331, 4.133414, 18.191449], [6.764131, 6.157367, 18.790021], [3.07473, 0.814702, 0.331964], [4.304531, 2.904012, 0.885254], [3.07473, 4.940148, 1.484586], [4.304531, 6.964101, 2.083158], [3.07473, 1.661682, 2.595752], [4.304531, 3.724896, 3.219634], [3.07473, 5.717901, 3.86573], [4.304531, 0.466738, 4.364774], [4.304531, 6.941376, 13.893469], [5.534331, 1.690213, 13.394425], [4.304531, 3.683218, 12.748328], [5.534331, 5.746432, 12.124446], [4.304531, 0.444014, 11.611853], [5.534331, 2.467966, 11.013281], [4.304531, 4.504102, 10.413949], [5.534331, 6.593412, 9.860659], [4.304531, 1.250748, 9.261327], [5.534331, 3.2747, 8.662755], [4.304531, 5.351082, 8.150161], [5.534331, 0.035496, 7.526279], [4.304531, 2.0285, 6.880183], [5.534331, 4.156139, 6.381139], [4.304531, 6.143061, 5.898594], [5.534331, 2.453661, 4.847318], [0.61513, 4.954453, 14.376013], [1.84493, 1.265053, 15.427289], [0.61513, 3.251976, 15.909833], [1.84493, 5.379614, 16.408877], [0.61513, 7.372618, 17.054974], [1.84493, 2.057032, 17.678856], [0.61513, 4.133414, 18.191449], [1.84493, 6.157367, 18.790021], [5.534331, 0.814702, 0.331964], [6.764131, 2.904012, 0.885254], [5.534331, 4.940148, 1.484586], [6.764131, 6.964101, 2.083158], [5.534331, 1.661682, 2.595752], [6.764131, 3.724896, 3.219634], [5.534331, 5.717901, 3.86573], [6.764131, 0.466738, 4.364774], [6.764131, 6.941376, 13.893469], [0.61513, 1.690213, 13.394425], [6.764131, 3.683218, 12.748328], [0.61513, 5.746432, 12.124446], [6.764131, 0.444014, 11.611853], [0.61513, 2.467966, 11.013281], [6.764131, 4.504102, 10.413949], [0.61513, 6.593412, 9.860659], [6.764131, 1.250748, 9.261327], [0.61513, 3.2747, 8.662755], [6.764131, 5.351082, 8.150161], [0.61513, 0.035496, 7.526279], [6.764131, 2.0285, 6.880183], [0.61513, 4.156139, 6.381139], [6.764131, 6.143061, 5.898594], [0.61513, 2.453661, 4.847318]]}, "relaxed_by_dft_angstrom": {"symbols": ["Ni", "Ni", "Ni", "Ni", "Ni", "Ni", "Ni", "Ni", "Ni", "Ni", "Ni", "Ni", "Ni", "Ni", "Ni", "Ni", "Ni", "Ni", "Ni", "Ni", "Ni", "Ni", "Ni", "Ni", "Ni", "Ni", "Ni", "Ni", "Ni", "Ni", "Ni", "Ni", "Ni", "Ni", "Ni", "Ni", "Ni", "Ni", "Ni", "Ni", "Ni", "Ni", "Ni", "Ni", "Ni", "Ni", "Ni", "Ni", "Ni", "Ni", "Ni", "Ni", "Ni", "Ni", "Ni", "Ni", "Ni", "Ni", "Ni", "Ni", "Ni", "Ni", "Ni", "Ni", "Ni", "Ni", "Ni", "Ni", "Ni", "Ni", "Ni", "Ni", "Ni", "Ni", "Ni", "Ni", "Ni", "Ni", "Ni", "Ni", "Ni", "Ni", "Ni", "Ni", "Ni", "Ni", "Ni", "Ni", "Ni", "Ni", "Ni", "Ni", "Ni", "Ni", "Ni", "Ni"], "cell": [[7.378801, 0.0, 0.0], [0.0, 7.378801, 0.0], [0.0, 0.0, 19.057389]], "positions": [[3.07473, 4.957067, 14.374823], [4.304531, 1.267666, 15.428479], [3.07473, 3.258985, 15.918489], [4.304531, 5.375549, 16.419784], [3.07473, 7.376169, 17.06123], [4.304531, 2.056796, 17.678115], [3.07473, 4.130511, 18.196071], [4.304531, 6.160526, 18.795124], [0.61513, 0.817953, 0.330651], [1.84493, 2.90076, 0.886568], [0.61513, 4.936989, 1.479484], [1.84493, 6.967003, 2.078536], [0.61513, 1.661918, 2.596492], [1.84493, 3.721346, 3.213377], [0.61513, 5.721965, 3.854824], [1.84493, 0.459728, 4.356119], [1.84493, 6.948386, 13.884813], [3.07473, 1.686149, 13.383518], [1.84493, 3.686769, 12.742072], [3.07473, 5.746197, 12.125187], [1.84493, 0.441111, 11.607231], [3.07473, 2.471125, 11.008178], [1.84493, 4.507354, 10.415262], [3.07473, 6.590161, 9.859345], [1.84493, 1.247589, 9.266429], [3.07473, 3.277603, 8.667377], [1.84493, 5.351318, 8.149421], [3.07473, 0.031945, 7.532536], [1.84493, 2.032565, 6.891089], [3.07473, 4.149129, 6.389794], [1.84493, 6.140448, 5.899784], [3.07473, 2.451047, 4.846129], [5.534331, 4.957067, 14.374823], [6.764131, 1.267666, 15.428479], [5.534331, 3.258985, 15.918489], [6.764131, 5.375549, 16.419784], [5.534331, 7.376169, 17.06123], [6.764131, 2.056796, 17.678115], [5.534331, 4.130511, 18.196071], [6.764131, 6.160526, 18.795124], [3.07473, 0.817953, 0.330651], [4.304531, 2.90076, 0.886568], [3.07473, 4.936989, 1.479484], [4.304531, 6.967003, 2.078536], [3.07473, 1.661918, 2.596492], [4.304531, 3.721346, 3.213377], [3.07473, 5.721965, 3.854824], [4.304531, 0.459728, 4.356119], [4.304531, 6.948386, 13.884813], [5.534331, 1.686149, 13.383518], [4.304531, 3.686769, 12.742072], [5.534331, 5.746197, 12.125187], [4.304531, 0.441111, 11.607231], [5.534331, 2.471125, 11.008178], [4.304531, 4.507354, 10.415262], [5.534331, 6.590161, 9.859345], [4.304531, 1.247589, 9.266429], [5.534331, 3.277603, 8.667377], [4.304531, 5.351318, 8.149421], [5.534331, 0.031945, 7.532536], [4.304531, 2.032565, 6.891089], [5.534331, 4.149129, 6.389794], [4.304531, 6.140448, 5.899784], [5.534331, 2.451047, 4.846129], [0.61513, 4.957067, 14.374823], [1.84493, 1.267666, 15.428479], [0.61513, 3.258985, 15.918489], [1.84493, 5.375549, 16.419784], [0.61513, 7.376169, 17.06123], [1.84493, 2.056796, 17.678115], [0.61513, 4.130511, 18.196071], [1.84493, 6.160526, 18.795124], [5.534331, 0.817953, 0.330651], [6.764131, 2.90076, 0.886568], [5.534331, 4.936989, 1.479484], [6.764131, 6.967003, 2.078536], [5.534331, 1.661918, 2.596492], [6.764131, 3.721346, 3.213377], [5.534331, 5.721965, 3.854824], [6.764131, 0.459728, 4.356119], [6.764131, 6.948386, 13.884813], [0.61513, 1.686149, 13.383518], [6.764131, 3.686769, 12.742072], [0.61513, 5.746197, 12.125187], [6.764131, 0.441111, 11.607231], [0.61513, 2.471125, 11.008178], [6.764131, 4.507354, 10.415262], [0.61513, 6.590161, 9.859345], [6.764131, 1.247589, 9.266429], [0.61513, 3.277603, 8.667377], [6.764131, 5.351318, 8.149421], [0.61513, 0.031945, 7.532536], [6.764131, 2.032565, 6.891089], [0.61513, 4.149129, 6.389794], [6.764131, 6.140448, 5.899784], [0.61513, 2.451047, 4.846129]]}}, {"cell": "Σ9(221) tilt boundary with one Te", "site": "in place of one Ni, 0.0 Å from site 1, with like sites only 2.46 Å apart, 10 neighbours at 2.41–2.54 Å and the next at 3.38", "energy_from_the_grain_eV": -0.775, "dft_version": "0.2.0", "k_mesh": [5, 5, 2], "energy_eV": -562287.7811517098, "stress_GPa": [[-0.3976, -0.0, -0.0], [-0.0, -1.8617, -0.3817], [-0.0, -0.3817, -3.2146]], "total_site_moment_bohr_magnetons": 73.58, "start_made_by": "relaxation in the learned potential PET-OMat", "start_angstrom": {"symbols": ["Ni", "Ni", "Ni", "Ni", "Ni", "Ni", "Ni", "Ni", "Ni", "Ni", "Ni", "Ni", "Ni", "Ni", "Ni", "Ni", "Ni", "Ni", "Ni", "Ni", "Ni", "Ni", "Ni", "Ni", "Ni", "Ni", "Ni", "Ni", "Ni", "Ni", "Ni", "Ni", "Ni", "Ni", "Ni", "Ni", "Ni", "Ni", "Ni", "Ni", "Ni", "Ni", "Ni", "Ni", "Ni", "Ni", "Ni", "Ni", "Ni", "Ni", "Ni", "Ni", "Ni", "Ni", "Ni", "Ni", "Ni", "Ni", "Ni", "Ni", "Ni", "Ni", "Ni", "Te", "Ni", "Ni", "Ni", "Ni", "Ni", "Ni", "Ni", "Ni", "Ni", "Ni", "Ni", "Ni", "Ni", "Ni", "Ni", "Ni", "Ni", "Ni", "Ni", "Ni", "Ni", "Ni", "Ni", "Ni", "Ni", "Ni", "Ni", "Ni", "Ni", "Ni", "Ni", "Ni"], "cell": [[7.378801, 0.0, 0.0], [0.0, 7.378801, 0.0], [0.0, 0.0, 19.057389]], "positions": [[3.074209, 4.980577, 14.385511], [4.303411, 1.273706, 15.426735], [3.074322, 3.259048, 15.896674], [4.304528, 5.36513, 16.415962], [3.075185, 7.366683, 17.04112], [4.303859, 2.046822, 17.65284], [3.073734, 4.116216, 18.171586], [4.304545, 6.141851, 18.762823], [0.615543, 0.799468, 0.305725], [1.845874, 2.885389, 0.855639], [0.6244, 4.922716, 1.438236], [1.845874, 6.937409, 2.061361], [0.62905, 1.642124, 2.558735], [1.845874, 3.701138, 3.172368], [0.624152, 5.67576, 3.86404], [1.845874, 0.423363, 4.311888], [1.845874, 6.965168, 13.89922], [3.074695, 1.707714, 13.400577], [1.845874, 3.707616, 12.7665], [3.074869, 5.771305, 12.150371], [1.845874, 0.466454, 11.632362], [3.07457, 2.495398, 11.039639], [1.845874, 4.538578, 10.452568], [3.0716, 6.618407, 9.894258], [1.845874, 1.274221, 9.295969], [3.070172, 3.319016, 8.721187], [1.845874, 5.38231, 8.180527], [3.072548, 0.047649, 7.563154], [1.845874, 2.064681, 6.946354], [3.062678, 4.173964, 6.421288], [1.845874, 6.169877, 5.915178], [3.02235, 2.440689, 4.85257], [5.535275, 4.980067, 14.386269], [6.767139, 1.273706, 15.426735], [5.535275, 3.256825, 15.893089], [6.766022, 5.36513, 16.415962], [5.535275, 7.362938, 17.030085], [6.766691, 2.046822, 17.65284], [5.535275, 4.113295, 18.168743], [6.766005, 6.141851, 18.762823], [3.076206, 0.799468, 0.305725], [4.3017, 2.882242, 0.842227], [3.067349, 4.922716, 1.438236], [4.300533, 6.926034, 2.032997], [3.062699, 1.642124, 2.558735], [4.27788, 3.720267, 3.136829], [3.067597, 5.67576, 3.86404], [4.26421, 0.387235, 4.276253], [4.305254, 6.962309, 13.902236], [5.535275, 1.706347, 13.403583], [4.304536, 3.706566, 12.77122], [5.535275, 5.769182, 12.152685], [4.304498, 0.462916, 11.638158], [5.535275, 2.492921, 11.051395], [4.303181, 4.535511, 10.459361], [5.535275, 6.612362, 9.900109], [4.306405, 1.265761, 9.316748], [5.535275, 3.308775, 8.751465], [4.293496, 5.388912, 8.201621], [5.535275, 0.039401, 7.576467], [4.263979, 2.066241, 7.01218], [5.535275, 4.212656, 6.522194], [4.304833, 6.166358, 5.919039], [5.535275, 2.449735, 4.885036], [0.617539, 4.980577, 14.385511], [1.845874, 1.273208, 15.42975], [0.617426, 3.259048, 15.896674], [1.845874, 5.368907, 16.417834], [0.616564, 7.366683, 17.04112], [1.845874, 2.047063, 17.661059], [0.618015, 4.116216, 18.171586], [1.845874, 6.150141, 18.770939], [5.535275, 0.789211, 0.275198], [6.768849, 2.882242, 0.842227], [5.535275, 4.915544, 1.436251], [6.770017, 6.926034, 2.032997], [5.535275, 1.614172, 2.497713], [6.79267, 3.720267, 3.136829], [5.535275, 5.715393, 3.834173], [6.80634, 0.387235, 4.276253], [6.765296, 6.962309, 13.902236], [0.617054, 1.707714, 13.400577], [6.766014, 3.706566, 12.77122], [0.61688, 5.771305, 12.150371], [6.766051, 0.462916, 11.638158], [0.617179, 2.495398, 11.039639], [6.767369, 4.535511, 10.459361], [0.620149, 6.618407, 9.894258], [6.764144, 1.265761, 9.316748], [0.621577, 3.319016, 8.721187], [6.777054, 5.388912, 8.201621], [0.619201, 0.047649, 7.563154], [6.806571, 2.066241, 7.01218], [0.629071, 4.173964, 6.421288], [6.765716, 6.166358, 5.919039], [0.669399, 2.440689, 4.85257]]}, "relaxed_by_dft_angstrom": {"symbols": ["Ni", "Ni", "Ni", "Ni", "Ni", "Ni", "Ni", "Ni", "Ni", "Ni", "Ni", "Ni", "Ni", "Ni", "Ni", "Ni", "Ni", "Ni", "Ni", "Ni", "Ni", "Ni", "Ni", "Ni", "Ni", "Ni", "Ni", "Ni", "Ni", "Ni", "Ni", "Ni", "Ni", "Ni", "Ni", "Ni", "Ni", "Ni", "Ni", "Ni", "Ni", "Ni", "Ni", "Ni", "Ni", "Ni", "Ni", "Ni", "Ni", "Ni", "Ni", "Ni", "Ni", "Ni", "Ni", "Ni", "Ni", "Ni", "Ni", "Ni", "Ni", "Ni", "Ni", "Te", "Ni", "Ni", "Ni", "Ni", "Ni", "Ni", "Ni", "Ni", "Ni", "Ni", "Ni", "Ni", "Ni", "Ni", "Ni", "Ni", "Ni", "Ni", "Ni", "Ni", "Ni", "Ni", "Ni", "Ni", "Ni", "Ni", "Ni", "Ni", "Ni", "Ni", "Ni", "Ni"], "cell": [[7.378801, 0.0, 0.0], [0.0, 7.378801, 0.0], [0.0, 0.0, 19.057389]], "positions": [[3.074513, 4.981494, 14.3853], [4.30398, 1.272409, 15.426058], [3.07431, 3.256391, 15.8934], [4.303863, 5.362339, 16.414855], [3.074445, 7.365087, 17.039573], [4.303927, 2.044887, 17.650621], [3.073764, 4.115031, 18.168782], [4.304424, 6.141041, 18.759557], [0.614996, 0.799033, 0.303197], [1.845874, 2.885708, 0.854436], [0.622549, 4.921924, 1.437907], [1.845874, 6.940716, 2.059959], [0.630262, 1.640806, 2.558049], [1.845874, 3.704167, 3.169181], [0.625368, 5.679403, 3.85938], [1.845874, 0.418414, 4.313447], [1.845874, 6.965295, 13.902278], [3.074797, 1.710368, 13.403063], [1.845874, 3.710122, 12.766891], [3.075058, 5.774381, 12.151716], [1.845874, 0.468955, 11.638287], [3.074155, 2.495931, 11.042409], [1.845874, 4.541092, 10.454652], [3.070792, 6.621117, 9.895564], [1.845874, 1.274953, 9.298353], [3.069519, 3.321862, 8.726041], [1.845874, 5.385491, 8.181766], [3.073683, 0.047723, 7.563366], [1.845874, 2.063844, 6.949068], [3.062715, 4.171121, 6.428391], [1.845874, 6.164912, 5.914372], [3.017208, 2.437241, 4.84879], [5.535275, 4.981202, 14.386386], [6.76657, 1.272409, 15.426058], [5.535275, 3.254699, 15.892195], [6.766687, 5.362339, 16.414855], [5.535275, 7.361339, 17.029863], [6.766622, 2.044887, 17.650621], [5.535275, 4.113115, 18.165711], [6.766126, 6.141041, 18.759557], [3.076753, 0.799033, 0.303197], [4.303379, 2.879639, 0.838371], [3.069199, 4.921924, 1.437907], [4.301946, 6.923002, 2.026695], [3.061487, 1.640806, 2.558049], [4.27275, 3.721458, 3.128737], [3.06638, 5.679403, 3.85938], [4.262417, 0.379426, 4.272183], [4.305346, 6.962699, 13.903726], [5.535275, 1.70827, 13.404775], [4.304449, 3.708603, 12.7712], [5.535275, 5.771271, 12.153368], [4.304156, 0.464578, 11.63877], [5.535275, 2.492349, 11.054073], [4.303523, 4.536237, 10.462899], [5.535275, 6.616613, 9.902432], [4.306512, 1.268631, 9.315181], [5.535275, 3.309903, 8.75346], [4.294845, 5.390903, 8.20742], [5.535275, 0.042058, 7.576515], [4.257932, 2.072841, 7.019713], [5.535275, 4.217811, 6.536988], [4.304448, 6.161524, 5.918861], [5.535275, 2.457423, 4.889385], [0.617236, 4.981494, 14.3853], [1.845874, 1.271911, 15.430156], [0.617439, 3.256391, 15.8934], [1.845874, 5.368393, 16.414687], [0.617304, 7.365087, 17.039573], [1.845874, 2.046369, 17.659665], [0.617985, 4.115031, 18.168782], [1.845874, 6.147594, 18.772379], [5.535275, 0.789021, 0.275342], [6.767171, 2.879639, 0.838371], [5.535275, 4.909811, 1.431917], [6.768603, 6.923002, 2.026695], [5.535275, 1.608608, 2.496206], [6.797799, 3.721458, 3.128737], [5.535275, 5.713844, 3.830026], [6.808133, 0.379426, 4.272183], [6.765204, 6.962699, 13.903726], [0.616951, 1.710368, 13.403063], [6.766101, 3.708603, 12.7712], [0.616691, 5.774381, 12.151716], [6.766394, 0.464578, 11.63877], [0.617593, 2.495931, 11.042409], [6.767027, 4.536237, 10.462899], [0.620957, 6.621117, 9.895564], [6.764038, 1.268631, 9.315181], [0.62223, 3.321862, 8.726041], [6.775705, 5.390903, 8.20742], [0.618065, 0.047723, 7.563366], [6.812618, 2.072841, 7.019713], [0.629034, 4.171121, 6.428391], [6.766102, 6.161524, 5.918861], [0.67454, 2.437241, 4.84879]]}}, {"cell": "Σ9(221) tilt boundary with one Te", "site": "in place of one Ni, 0.2 Å from site 2, with like sites only 2.46 Å apart, 11 neighbours at 2.37–2.88 Å and the next at 3.36", "energy_from_the_grain_eV": -0.704, "dft_version": "0.2.0", "k_mesh": [5, 5, 2], "energy_eV": -562287.7441234456, "stress_GPa": [[-0.2048, -0.0, -0.0], [-0.0, -1.8175, 0.0028], [-0.0, 0.0028, -2.5793]], "total_site_moment_bohr_magnetons": 73.71, "start_made_by": "relaxation in the learned potential PET-OMat", "start_angstrom": {"symbols": ["Ni", "Ni", "Ni", "Ni", "Ni", "Ni", "Ni", "Ni", "Ni", "Ni", "Ni", "Ni", "Ni", "Ni", "Ni", "Ni", "Ni", "Ni", "Ni", "Ni", "Ni", "Ni", "Ni", "Ni", "Ni", "Ni", "Ni", "Ni", "Ni", "Ni", "Ni", "Ni", "Ni", "Ni", "Ni", "Ni", "Ni", "Ni", "Ni", "Ni", "Ni", "Ni", "Ni", "Ni", "Ni", "Ni", "Ni", "Ni", "Ni", "Ni", "Ni", "Ni", "Ni", "Ni", "Ni", "Ni", "Ni", "Ni", "Ni", "Ni", "Ni", "Ni", "Ni", "Ni", "Ni", "Ni", "Te", "Ni", "Ni", "Ni", "Ni", "Ni", "Ni", "Ni", "Ni", "Ni", "Ni", "Ni", "Ni", "Ni", "Ni", "Ni", "Ni", "Ni", "Ni", "Ni", "Ni", "Ni", "Ni", "Ni", "Ni", "Ni", "Ni", "Ni", "Ni", "Ni"], "cell": [[7.378801, 0.0, 0.0], [0.0, 7.378801, 0.0], [0.0, 0.0, 19.057389]], "positions": [[3.088702, 4.977071, 14.360249], [4.305475, 1.22031, 15.462046], [3.121932, 3.253353, 15.920885], [4.305475, 5.391339, 16.430937], [3.098763, 7.379321, 17.150858], [4.305475, 2.0604, 17.716676], [3.080788, 4.143917, 18.214334], [4.305475, 6.149564, 18.849564], [0.616074, 0.822811, 0.380275], [1.845393, 2.913192, 0.916986], [0.616074, 4.943202, 1.521731], [1.845842, 6.971284, 2.115591], [0.616074, 1.670096, 2.622933], [1.845701, 3.724824, 3.243239], [0.616074, 5.723608, 3.876388], [1.846275, 0.465588, 4.379665], [1.856355, 6.954622, 13.778302], [3.081464, 1.702602, 13.387804], [1.850858, 3.70116, 12.708409], [3.081272, 5.747599, 12.092985], [1.850282, 0.459063, 11.565215], [3.077136, 2.482748, 10.996266], [1.848135, 4.513658, 10.387135], [3.077616, 6.599828, 9.841017], [1.846669, 1.26075, 9.249467], [3.076947, 3.284753, 8.655421], [1.846934, 5.358021, 8.137512], [3.076191, 0.041211, 7.524166], [1.846385, 2.040825, 6.891638], [3.076366, 4.155365, 6.384102], [1.846573, 6.142403, 5.905137], [3.076631, 2.45046, 4.861212], [5.522247, 4.977071, 14.360249], [6.714309, 1.105059, 15.443457], [5.489017, 3.253353, 15.920885], [6.73704, 5.463812, 16.417581], [5.512186, 7.379321, 17.150858], [6.738584, 2.038981, 17.740736], [5.530162, 4.143917, 18.214334], [6.762179, 6.161696, 18.845329], [3.082287, 0.816529, 0.387187], [4.305475, 2.910007, 0.911541], [3.073461, 4.936751, 1.513276], [4.305475, 6.966699, 2.118856], [3.076071, 1.67071, 2.623886], [4.305475, 3.725057, 3.239999], [3.075963, 5.722181, 3.875652], [4.305475, 0.464658, 4.380755], [4.305475, 6.968085, 13.855473], [5.529485, 1.702602, 13.387804], [4.305475, 3.694924, 12.731835], [5.529678, 5.747599, 12.092985], [4.305475, 0.454338, 11.594441], [5.533814, 2.482748, 10.996266], [4.305475, 4.510855, 10.397364], [5.533334, 6.599828, 9.841017], [4.305475, 1.257749, 9.259563], [5.534002, 3.284753, 8.655421], [4.305475, 5.357177, 8.142465], [5.534758, 0.041211, 7.524166], [4.305475, 2.038486, 6.894373], [5.534584, 4.155365, 6.384102], [4.305475, 6.142071, 5.907424], [5.534319, 2.45046, 4.861212], [0.616074, 5.037007, 14.322285], [1.896641, 1.105059, 15.443457], [0.616074, 3.197632, 15.82026], [1.87391, 5.463812, 16.417581], [0.616074, 7.377768, 17.147209], [1.872366, 2.038981, 17.740736], [0.616074, 4.157997, 18.225588], [1.84877, 6.161696, 18.845329], [5.528663, 0.816529, 0.387187], [6.765556, 2.913192, 0.916986], [5.537489, 4.936751, 1.513276], [6.765107, 6.971284, 2.115591], [5.534879, 1.67071, 2.623886], [6.765248, 3.724824, 3.243239], [5.534986, 5.722181, 3.875652], [6.764674, 0.465588, 4.379665], [6.754594, 6.954622, 13.778302], [0.616074, 1.664959, 13.350758], [6.760092, 3.70116, 12.708409], [0.616074, 5.753833, 12.059978], [6.760667, 0.459063, 11.565215], [0.616074, 2.485516, 10.989017], [6.762814, 4.513658, 10.387135], [0.616074, 6.603588, 9.825944], [6.76428, 1.26075, 9.249467], [0.616074, 3.286818, 8.65297], [6.764015, 5.358021, 8.137512], [0.616074, 0.043281, 7.517821], [6.764565, 2.040825, 6.891638], [0.616074, 4.156037, 6.381049], [6.764376, 6.142403, 5.905137], [0.616074, 2.448982, 4.860855]]}, "relaxed_by_dft_angstrom": {"symbols": ["Ni", "Ni", "Ni", "Ni", "Ni", "Ni", "Ni", "Ni", "Ni", "Ni", "Ni", "Ni", "Ni", "Ni", "Ni", "Ni", "Ni", "Ni", "Ni", "Ni", "Ni", "Ni", "Ni", "Ni", "Ni", "Ni", "Ni", "Ni", "Ni", "Ni", "Ni", "Ni", "Ni", "Ni", "Ni", "Ni", "Ni", "Ni", "Ni", "Ni", "Ni", "Ni", "Ni", "Ni", "Ni", "Ni", "Ni", "Ni", "Ni", "Ni", "Ni", "Ni", "Ni", "Ni", "Ni", "Ni", "Ni", "Ni", "Ni", "Ni", "Ni", "Ni", "Ni", "Ni", "Ni", "Ni", "Te", "Ni", "Ni", "Ni", "Ni", "Ni", "Ni", "Ni", "Ni", "Ni", "Ni", "Ni", "Ni", "Ni", "Ni", "Ni", "Ni", "Ni", "Ni", "Ni", "Ni", "Ni", "Ni", "Ni", "Ni", "Ni", "Ni", "Ni", "Ni", "Ni"], "cell": [[7.378801, 0.0, 0.0], [0.0, 7.378801, 0.0], [0.0, 0.0, 19.057389]], "positions": [[3.08948, 4.974112, 14.35957], [4.305475, 1.228109, 15.462213], [3.133023, 3.259203, 15.935759], [4.305475, 5.394967, 16.431524], [3.099196, 7.376897, 17.145182], [4.305475, 2.051829, 17.722577], [3.082506, 4.144186, 18.2231], [4.305475, 6.152801, 18.847872], [0.616074, 0.820587, 0.378016], [1.843857, 2.910644, 0.918011], [0.616074, 4.943869, 1.52189], [1.845281, 6.970705, 2.115737], [0.616074, 1.666755, 2.622823], [1.845765, 3.722465, 3.243596], [0.616074, 5.72091, 3.873677], [1.845909, 0.465381, 4.380708], [1.856546, 6.959544, 13.78898], [3.082292, 1.700936, 13.38312], [1.851297, 3.703158, 12.704286], [3.080753, 5.749691, 12.094955], [1.851343, 0.458358, 11.568756], [3.076211, 2.482866, 10.995696], [1.847896, 4.515954, 10.387094], [3.077702, 6.601048, 9.839908], [1.84678, 1.259816, 9.248532], [3.076563, 3.285557, 8.654944], [1.847053, 5.35954, 8.137396], [3.076073, 0.04187, 7.522224], [1.846187, 2.043126, 6.892025], [3.076124, 4.156423, 6.382085], [1.846282, 6.142199, 5.903863], [3.076175, 2.448499, 4.862], [5.521469, 4.974112, 14.35957], [6.709552, 1.102965, 15.445775], [5.477927, 3.259203, 15.935759], [6.733606, 5.463262, 16.421527], [5.511753, 7.376897, 17.145182], [6.741311, 2.039846, 17.742201], [5.528443, 4.144186, 18.2231], [6.762088, 6.162624, 18.843389], [3.08084, 0.815098, 0.385529], [4.305475, 2.906543, 0.914359], [3.073265, 4.936393, 1.514891], [4.305475, 6.966532, 2.117389], [3.075125, 1.668344, 2.624089], [4.305475, 3.723209, 3.2408], [3.076419, 5.720932, 3.87573], [4.305475, 0.464684, 4.381594], [4.305475, 6.966822, 13.858635], [5.528657, 1.700936, 13.38312], [4.305475, 3.696169, 12.727945], [5.530197, 5.749691, 12.094955], [4.305475, 0.454131, 11.590814], [5.534739, 2.482866, 10.995696], [4.305475, 4.512198, 10.396126], [5.533248, 6.601048, 9.839908], [4.305475, 1.257653, 9.256283], [5.534387, 3.285557, 8.654944], [4.305475, 5.357109, 8.141122], [5.534876, 0.04187, 7.522224], [4.305475, 2.040765, 6.894284], [5.534826, 4.156423, 6.382085], [4.305475, 6.142452, 5.906468], [5.534775, 2.448499, 4.862], [0.616074, 5.04181, 14.315831], [1.901397, 1.102965, 15.445775], [0.616074, 3.190463, 15.789586], [1.877344, 5.463262, 16.421527], [0.616074, 7.370579, 17.136487], [1.869638, 2.039846, 17.742201], [0.616074, 4.160728, 18.228494], [1.848861, 6.162624, 18.843389], [5.530109, 0.815098, 0.385529], [6.767092, 2.910644, 0.918011], [5.537684, 4.936393, 1.514891], [6.765668, 6.970705, 2.115737], [5.535824, 1.668344, 2.624089], [6.765185, 3.722465, 3.243596], [5.53453, 5.720932, 3.87573], [6.76504, 0.465381, 4.380708], [6.754404, 6.959544, 13.78898], [0.616074, 1.665419, 13.347689], [6.759653, 3.703158, 12.704286], [0.616074, 5.756823, 12.062518], [6.759607, 0.458358, 11.568756], [0.616074, 2.484195, 10.989558], [6.763054, 4.515954, 10.387094], [0.616074, 6.604445, 9.828012], [6.764169, 1.259816, 9.248532], [0.616074, 3.287281, 8.653861], [6.763897, 5.35954, 8.137396], [0.616074, 0.044368, 7.516375], [6.764762, 2.043126, 6.892025], [0.616074, 4.157229, 6.380711], [6.764667, 6.142199, 5.903863], [0.616074, 2.448813, 4.86092]]}}, {"cell": "Σ9(221) tilt boundary with one Te", "site": "in place of one Ni, 0.1 Å from site 3, with like sites only 2.46 Å apart, 11 neighbours at 2.49–2.64 Å and the next at 2.98", "energy_from_the_grain_eV": -0.592, "dft_version": "0.2.0", "k_mesh": [5, 5, 2], "energy_eV": -562287.6252124695, "stress_GPa": [[-0.3976, -0.0, -0.0], [-0.0, -1.6638, 0.1457], [-0.0, 0.1457, -2.712]], "total_site_moment_bohr_magnetons": 73.77, "start_made_by": "relaxation in the learned potential PET-OMat", "start_angstrom": {"symbols": ["Ni", "Ni", "Ni", "Ni", "Ni", "Ni", "Ni", "Ni", "Ni", "Ni", "Ni", "Ni", "Ni", "Ni", "Ni", "Ni", "Ni", "Ni", "Ni", "Ni", "Ni", "Ni", "Ni", "Ni", "Ni", "Ni", "Ni", "Ni", "Te", "Ni", "Ni", "Ni", "Ni", "Ni", "Ni", "Ni", "Ni", "Ni", "Ni", "Ni", "Ni", "Ni", "Ni", "Ni", "Ni", "Ni", "Ni", "Ni", "Ni", "Ni", "Ni", "Ni", "Ni", "Ni", "Ni", "Ni", "Ni", "Ni", "Ni", "Ni", "Ni", "Ni", "Ni", "Ni", "Ni", "Ni", "Ni", "Ni", "Ni", "Ni", "Ni", "Ni", "Ni", "Ni", "Ni", "Ni", "Ni", "Ni", "Ni", "Ni", "Ni", "Ni", "Ni", "Ni", "Ni", "Ni", "Ni", "Ni", "Ni", "Ni", "Ni", "Ni", "Ni", "Ni", "Ni", "Ni"], "cell": [[7.378801, 0.0, 0.0], [0.0, 7.378801, 0.0], [0.0, 0.0, 19.057389]], "positions": [[3.07728, 4.954559, 14.39163], [4.306883, 1.282444, 15.431479], [3.076716, 3.265737, 15.923687], [4.305841, 5.389142, 16.419099], [3.075616, 7.386376, 17.048504], [4.306572, 2.065747, 17.672584], [3.076498, 4.142743, 18.18455], [4.305134, 6.1743, 18.780913], [0.615084, 0.825666, 0.31063], [1.845874, 2.915448, 0.862621], [0.615222, 4.951673, 1.456337], [1.845874, 6.964394, 2.043212], [0.615072, 1.674675, 2.552779], [1.845874, 3.741678, 3.170759], [0.614052, 5.722637, 3.86526], [1.845874, 0.452376, 4.260261], [1.845874, 6.940448, 13.927686], [3.07692, 1.676629, 13.40018], [1.845874, 3.675875, 12.775843], [3.075159, 5.731441, 12.161343], [1.845874, 0.418725, 11.661562], [3.078564, 2.463804, 11.050133], [1.845874, 4.490066, 10.450308], [3.078451, 6.556285, 9.908848], [1.845874, 1.213511, 9.377698], [3.095809, 3.28511, 8.711722], [1.845874, 5.332322, 8.174509], [3.108762, -0.036842, 7.618759], [1.845874, 1.980004, 6.860106], [3.103417, 4.231729, 6.352772], [1.845874, 6.200803, 5.903165], [3.111056, 2.491423, 4.773122], [5.535275, 4.96026, 14.389683], [6.763667, 1.282444, 15.431479], [5.535275, 3.267069, 15.91999], [6.764709, 5.389142, 16.419099], [5.535275, 7.387096, 17.053378], [6.763977, 2.065747, 17.672584], [5.535275, 4.144151, 18.182571], [6.765416, 6.1743, 18.780913], [3.076665, 0.825666, 0.31063], [4.307584, 2.91538, 0.864612], [3.076527, 4.951673, 1.456337], [4.303794, 6.973351, 2.066817], [3.076677, 1.674675, 2.552779], [4.313964, 3.750585, 3.167938], [3.077697, 5.722637, 3.86526], [4.310816, 0.474627, 4.319469], [4.305074, 6.944673, 13.91346], [5.535275, 1.673788, 13.394172], [4.307572, 3.676971, 12.77486], [5.535275, 5.740311, 12.154972], [4.303993, 0.426698, 11.63402], [5.535275, 2.463479, 11.040528], [4.312287, 4.498169, 10.455553], [5.535275, 6.572537, 9.890192], [4.313013, 1.237515, 9.314537], [5.535275, 3.265181, 8.694105], [4.31769, 5.325909, 8.17406], [5.535275, 0.019058, 7.590063], [4.351908, 2.027304, 6.888675], [5.535275, 4.17033, 6.390673], [4.323788, 6.203465, 5.908848], [5.535275, 2.487213, 4.816752], [0.614469, 4.954559, 14.39163], [1.845874, 1.286159, 15.4325], [0.615032, 3.265737, 15.923687], [1.845874, 5.3872, 16.417937], [0.616132, 7.386376, 17.048504], [1.845874, 2.066423, 17.671482], [0.615251, 4.142743, 18.18455], [1.845874, 6.171268, 18.776258], [5.535275, 0.82645, 0.320926], [6.762966, 2.91538, 0.864612], [5.535275, 4.958056, 1.45156], [6.766755, 6.973351, 2.066817], [5.535275, 1.678933, 2.574319], [6.756586, 3.750585, 3.167938], [5.535275, 5.733074, 3.853622], [6.759734, 0.474627, 4.319469], [6.765476, 6.944673, 13.91346], [0.614829, 1.676629, 13.40018], [6.762978, 3.676971, 12.77486], [0.616589, 5.731441, 12.161343], [6.766557, 0.426698, 11.63402], [0.613185, 2.463804, 11.050133], [6.758263, 4.498169, 10.455553], [0.613298, 6.556285, 9.908848], [6.757537, 1.237515, 9.314537], [0.59594, 3.28511, 8.711722], [6.75286, 5.325909, 8.17406], [0.582986, -0.036842, 7.618759], [6.718642, 2.027304, 6.888675], [0.588332, 4.231729, 6.352772], [6.746762, 6.203465, 5.908848], [0.580693, 2.491423, 4.773122]]}, "relaxed_by_dft_angstrom": {"symbols": ["Ni", "Ni", "Ni", "Ni", "Ni", "Ni", "Ni", "Ni", "Ni", "Ni", "Ni", "Ni", "Ni", "Ni", "Ni", "Ni", "Ni", "Ni", "Ni", "Ni", "Ni", "Ni", "Ni", "Ni", "Ni", "Ni", "Ni", "Ni", "Te", "Ni", "Ni", "Ni", "Ni", "Ni", "Ni", "Ni", "Ni", "Ni", "Ni", "Ni", "Ni", "Ni", "Ni", "Ni", "Ni", "Ni", "Ni", "Ni", "Ni", "Ni", "Ni", "Ni", "Ni", "Ni", "Ni", "Ni", "Ni", "Ni", "Ni", "Ni", "Ni", "Ni", "Ni", "Ni", "Ni", "Ni", "Ni", "Ni", "Ni", "Ni", "Ni", "Ni", "Ni", "Ni", "Ni", "Ni", "Ni", "Ni", "Ni", "Ni", "Ni", "Ni", "Ni", "Ni", "Ni", "Ni", "Ni", "Ni", "Ni", "Ni", "Ni", "Ni", "Ni", "Ni", "Ni", "Ni"], "cell": [[7.378801, 0.0, 0.0], [0.0, 7.378801, 0.0], [0.0, 0.0, 19.057389]], "positions": [[3.077588, 4.957343, 14.39321], [4.307544, 1.281668, 15.432091], [3.076502, 3.264066, 15.920257], [4.305817, 5.387268, 16.419516], [3.075292, 7.385166, 17.047426], [4.306214, 2.065528, 17.671527], [3.076635, 4.141797, 18.183403], [4.305394, 6.17367, 18.780291], [0.615018, 0.825134, 0.309852], [1.845874, 2.914543, 0.861244], [0.615789, 4.950504, 1.45721], [1.845874, 6.966019, 2.043585], [0.615104, 1.675451, 2.555143], [1.845874, 3.737323, 3.16929], [0.616876, 5.722227, 3.863241], [1.845874, 0.456473, 4.260684], [1.845874, 6.941385, 13.920936], [3.077045, 1.678988, 13.401072], [1.845874, 3.678903, 12.777901], [3.075328, 5.73361, 12.162667], [1.845874, 0.422661, 11.659275], [3.07788, 2.465134, 11.050167], [1.845874, 4.492015, 10.454404], [3.078093, 6.558364, 9.912363], [1.845874, 1.215127, 9.373363], [3.092513, 3.288659, 8.715519], [1.845874, 5.337795, 8.184062], [3.117191, -0.044044, 7.620441], [1.845874, 1.959583, 6.838472], [3.100402, 4.234321, 6.364837], [1.845874, 6.198047, 5.904936], [3.120469, 2.5, 4.772282], [5.535275, 4.961931, 14.390181], [6.763005, 1.281668, 15.432091], [5.535275, 3.26689, 15.917765], [6.764733, 5.387268, 16.419516], [5.535275, 7.385933, 17.052796], [6.764336, 2.065528, 17.671527], [5.535275, 4.143595, 18.181474], [6.765156, 6.17367, 18.780291], [3.07673, 0.825134, 0.309852], [4.30738, 2.914923, 0.863357], [3.075959, 4.950504, 1.45721], [4.303479, 6.973745, 2.063659], [3.076644, 1.675451, 2.555143], [4.316599, 3.749645, 3.167853], [3.074873, 5.722227, 3.863241], [4.313919, 0.470538, 4.316756], [4.305217, 6.9457, 13.91285], [5.535275, 1.678057, 13.397134], [4.307031, 3.67977, 12.774455], [5.535275, 5.741309, 12.153719], [4.3039, 0.430124, 11.636936], [5.535275, 2.465229, 11.040329], [4.311353, 4.500729, 10.45619], [5.535275, 6.577319, 9.889089], [4.315061, 1.238353, 9.31411], [5.535275, 3.27139, 8.696894], [4.318846, 5.324988, 8.174459], [5.535275, 0.017981, 7.585555], [4.353359, 2.029396, 6.895592], [5.535275, 4.164006, 6.390371], [4.324779, 6.194277, 5.905002], [5.535275, 2.478982, 4.817117], [0.614161, 4.957343, 14.39321], [1.845874, 1.283263, 15.431926], [0.615246, 3.264066, 15.920257], [1.845874, 5.385036, 16.418789], [0.616456, 7.385166, 17.047426], [1.845874, 2.065007, 17.670844], [0.615113, 4.141797, 18.183403], [1.845874, 6.170248, 18.777272], [5.535275, 0.826094, 0.317328], [6.76317, 2.914923, 0.863357], [5.535275, 4.956295, 1.452937], [6.767071, 6.973745, 2.063659], [5.535275, 1.678166, 2.570272], [6.75395, 3.749645, 3.167853], [5.535275, 5.732853, 3.850367], [6.756631, 0.470538, 4.316756], [6.765332, 6.9457, 13.91285], [0.614704, 1.678988, 13.401072], [6.763518, 3.67977, 12.774455], [0.616421, 5.73361, 12.162667], [6.76665, 0.430124, 11.636936], [0.613869, 2.465134, 11.050167], [6.759197, 4.500729, 10.45619], [0.613655, 6.558364, 9.912363], [6.755489, 1.238353, 9.31411], [0.599236, 3.288659, 8.715519], [6.751704, 5.324988, 8.174459], [0.574558, -0.044044, 7.620441], [6.717191, 2.029396, 6.895592], [0.591347, 4.234321, 6.364837], [6.745771, 6.194277, 5.905002], [0.571279, 2.5, 4.772282]]}}, {"cell": "clean Σ5(100) twist boundary", "dft_version": "0.2.0", "k_mesh": [4, 4, 2], "energy_eV": -584519.1276178955, "stress_GPa": [[1.8382, 0.0, -0.0], [0.0, 1.8382, -0.0], [-0.0, -0.0, 0.2944]], "total_site_moment_bohr_magnetons": 81.76, "start_made_by": "relaxation in the learned potential PET-OMat", "start_angstrom": {"symbols": ["Ni", "Ni", "Ni", "Ni", "Ni", "Ni", "Ni", "Ni", "Ni", "Ni", "Ni", "Ni", "Ni", "Ni", "Ni", "Ni", "Ni", "Ni", "Ni", "Ni", "Ni", "Ni", "Ni", "Ni", "Ni", "Ni", "Ni", "Ni", "Ni", "Ni", "Ni", "Ni", "Ni", "Ni", "Ni", "Ni", "Ni", "Ni", "Ni", "Ni", "Ni", "Ni", "Ni", "Ni", "Ni", "Ni", "Ni", "Ni", "Ni", "Ni", "Ni", "Ni", "Ni", "Ni", "Ni", "Ni", "Ni", "Ni", "Ni", "Ni", "Ni", "Ni", "Ni", "Ni", "Ni", "Ni", "Ni", "Ni", "Ni", "Ni", "Ni", "Ni", "Ni", "Ni", "Ni", "Ni", "Ni", "Ni", "Ni", "Ni", "Ni", "Ni", "Ni", "Ni", "Ni", "Ni", "Ni", "Ni", "Ni", "Ni", "Ni", "Ni", "Ni", "Ni", "Ni", "Ni", "Ni", "Ni", "Ni", "Ni"], "cell": [[7.378801, -2.4596, 0.0], [2.4596, 7.378801, 0.0], [0.0, 0.0, 17.910358]], "positions": [[7.440753, 2.481685, 14.490384], [2.401467, 2.464454, 14.490384], [2.470125, 4.872627, 14.490384], [4.92111, 2.47307, 14.270208], [7.372094, 0.073512, 14.490384], [8.627154, 3.716359, 16.165516], [3.704799, 3.686226, 16.165516], [6.13742, 1.259913, 16.165516], [1.215066, 1.22978, 16.165516], [8.61051, 1.243269, 16.227133], [7.38071, -2.446131, 0.010575], [7.368825, 0.003515, 0.010575], [7.370756, 2.484954, 0.010575], [2.471463, 2.461185, 0.010575], [2.473394, 4.942624, 0.010575], [1.215066, 1.22978, 1.765991], [8.61051, 1.243269, 1.704374], [8.627154, 3.716359, 1.765991], [3.704799, 3.686226, 1.765991], [6.13742, 1.259913, 1.765991], [2.401467, 2.464454, 3.441123], [2.470125, 4.872627, 3.441123], [7.38071, -2.446131, 3.661299], [7.372094, 0.073512, 3.441123], [7.440753, 2.481685, 3.441123], [2.750388, 5.713415, 12.396301], [7.091832, -0.767276, 12.396301], [6.599965, 2.761948, 12.396301], [8.61051, 1.243269, 12.616478], [3.242254, 2.184191, 12.396301], [6.909568, 1.00253, 10.72117], [1.472448, 2.001927, 10.72117], [8.369771, 2.944212, 10.72117], [2.932652, 3.943609, 10.72117], [7.38071, -2.446131, 10.659552], [8.61051, 1.243269, 8.965753], [3.184296, 2.223574, 8.965753], [2.711005, 5.655456, 8.965753], [7.131214, -0.709317, 8.965753], [6.657924, 2.722565, 8.965753], [2.932652, 3.943609, 7.210337], [4.92111, 2.47307, 7.271954], [6.909568, 1.00253, 7.210337], [1.472448, 2.001927, 7.210337], [8.369771, 2.944212, 7.210337], [7.091832, -0.767276, 5.535205], [6.599965, 2.761948, 5.535205], [8.61051, 1.243269, 5.315029], [3.242254, 2.184191, 5.535205], [2.750388, 5.713415, 5.535205], [2.521552, 0.022085, 14.490384], [7.320667, 4.924054, 14.490384], [4.929725, -0.046574, 14.490384], [7.38071, -2.446131, 14.270208], [4.912494, 4.992713, 14.490384], [3.707953, 1.256759, 16.165516], [6.164399, -1.232974, 16.165516], [3.67782, 6.179113, 16.165516], [6.134266, 3.68938, 16.165516], [3.69131, -1.216331, 16.227133], [4.92111, 2.47307, 0.010575], [4.909225, 4.922716, 0.010575], [2.451556, 0.025354, 0.010575], [7.390664, 4.920785, 0.010575], [4.932995, 0.023423, 0.010575], [6.134266, 3.68938, 1.765991], [3.69131, -1.216331, 1.704374], [3.707953, 1.256759, 1.765991], [6.164399, -1.232974, 1.765991], [3.67782, 6.179113, 1.765991], [7.320667, 4.924054, 3.441123], [4.929725, -0.046574, 3.441123], [4.92111, 2.47307, 3.661299], [4.912494, 4.992713, 3.441123], [2.521552, 0.022085, 3.441123], [5.209988, 0.794214, 12.396301], [4.632232, 4.151925, 12.396301], [1.680764, 0.302347, 12.396301], [3.69131, -1.216331, 12.616478], [8.161455, 4.643792, 12.396301], [4.449968, 5.921731, 10.72117], [6.391649, 4.461528, 10.72117], [3.450571, 0.484611, 10.72117], [5.392252, -0.975592, 10.72117], [4.92111, 2.47307, 10.659552], [3.69131, -1.216331, 8.965753], [8.103496, 4.683174, 8.965753], [5.170605, 0.736255, 8.965753], [4.671614, 4.209884, 8.965753], [1.738723, 0.262965, 8.965753], [5.392252, -0.975592, 7.210337], [7.38071, -2.446131, 7.271954], [4.449968, 5.921731, 7.210337], [6.391649, 4.461528, 7.210337], [3.450571, 0.484611, 7.210337], [4.632232, 4.151925, 5.535205], [1.680764, 0.302347, 5.535205], [3.69131, -1.216331, 5.315029], [8.161455, 4.643792, 5.535205], [5.209988, 0.794214, 5.535205]]}, "relaxed_by_dft_angstrom": {"symbols": ["Ni", "Ni", "Ni", "Ni", "Ni", "Ni", "Ni", "Ni", "Ni", "Ni", "Ni", "Ni", "Ni", "Ni", "Ni", "Ni", "Ni", "Ni", "Ni", "Ni", "Ni", "Ni", "Ni", "Ni", "Ni", "Ni", "Ni", "Ni", "Ni", "Ni", "Ni", "Ni", "Ni", "Ni", "Ni", "Ni", "Ni", "Ni", "Ni", "Ni", "Ni", "Ni", "Ni", "Ni", "Ni", "Ni", "Ni", "Ni", "Ni", "Ni", "Ni", "Ni", "Ni", "Ni", "Ni", "Ni", "Ni", "Ni", "Ni", "Ni", "Ni", "Ni", "Ni", "Ni", "Ni", "Ni", "Ni", "Ni", "Ni", "Ni", "Ni", "Ni", "Ni", "Ni", "Ni", "Ni", "Ni", "Ni", "Ni", "Ni", "Ni", "Ni", "Ni", "Ni", "Ni", "Ni", "Ni", "Ni", "Ni", "Ni", "Ni", "Ni", "Ni", "Ni", "Ni", "Ni", "Ni", "Ni", "Ni", "Ni"], "cell": [[7.378801, -2.4596, 0.0], [2.4596, 7.378801, 0.0], [0.0, 0.0, 17.910358]], "positions": [[7.438631, 2.476388, 14.48722], [2.403589, 2.469751, 14.48722], [2.464828, 4.874749, 14.48722], [4.92111, 2.47307, 14.270593], [7.377391, 0.07139, 14.48722], [8.626785, 3.713868, 16.164908], [3.702307, 3.686595, 16.164908], [6.139912, 1.259544, 16.164908], [1.215434, 1.232271, 16.164908], [8.61051, 1.24327, 16.226609], [7.38071, -2.446131, 0.010574], [7.368129, 0.004478, 0.010574], [7.371718, 2.485651, 0.010574], [2.470501, 2.460488, 0.010574], [2.474091, 4.941661, 0.010574], [1.215434, 1.232271, 1.766598], [8.61051, 1.24327, 1.704898], [8.626785, 3.713868, 1.766598], [3.702307, 3.686595, 1.766598], [6.139912, 1.259544, 1.766598], [2.403589, 2.469751, 3.444287], [2.464828, 4.874749, 3.444287], [7.38071, -2.446131, 3.660914], [7.377391, 0.07139, 3.444287], [7.438631, 2.476388, 3.444287], [2.744877, 5.714895, 12.399466], [7.097343, -0.768756, 12.399466], [6.598485, 2.756437, 12.399466], [8.61051, 1.24327, 12.616093], [3.243735, 2.189702, 12.399466], [6.907353, 1.003731, 10.721777], [1.471248, 1.999712, 10.721777], [8.370971, 2.946427, 10.721777], [2.934866, 3.942408, 10.721777], [7.38071, -2.446131, 10.660077], [8.61051, 1.24327, 8.965753], [3.184647, 2.222439, 8.965753], [2.71214, 5.655807, 8.965753], [7.13008, -0.709668, 8.965753], [6.657572, 2.7237, 8.965753], [2.934866, 3.942408, 7.209729], [4.92111, 2.47307, 7.27143], [6.907353, 1.003731, 7.209729], [1.471248, 1.999712, 7.209729], [8.370971, 2.946427, 7.209729], [7.097343, -0.768756, 5.532041], [6.598485, 2.756437, 5.532041], [8.61051, 1.24327, 5.315414], [3.243735, 2.189702, 5.532041], [2.744877, 5.714895, 5.532041], [2.51943, 0.016788, 14.48722], [7.322789, 4.929351, 14.48722], [4.924429, -0.044452, 14.48722], [7.38071, -2.446131, 14.270593], [4.917791, 4.990591, 14.48722], [3.707585, 1.254267, 16.164908], [6.161908, -1.232606, 16.164908], [3.680312, 6.178745, 16.164908], [6.134635, 3.691872, 16.164908], [3.69131, -1.216331, 16.226609], [4.92111, 2.47307, 0.010574], [4.908528, 4.923678, 0.010574], [2.452518, 0.026051, 0.010574], [7.389702, 4.920088, 0.010574], [4.933691, 0.022461, 0.010574], [6.134635, 3.691872, 1.766598], [3.69131, -1.216331, 1.704898], [3.707585, 1.254267, 1.766598], [6.161908, -1.232606, 1.766598], [3.680312, 6.178745, 1.766598], [7.322789, 4.929351, 3.444287], [4.924429, -0.044452, 3.444287], [4.92111, 2.47307, 3.660914], [4.917791, 4.990591, 3.444287], [2.51943, 0.016788, 3.444287], [5.204477, 0.795695, 12.399466], [4.637742, 4.150444, 12.399466], [1.679284, 0.296837, 12.399466], [3.69131, -1.216331, 12.616093], [8.162935, 4.649302, 12.399466], [4.447753, 5.922931, 10.721777], [6.390448, 4.459313, 10.721777], [3.451771, 0.486826, 10.721777], [5.394467, -0.976792, 10.721777], [4.92111, 2.47307, 10.660077], [3.69131, -1.216331, 8.965753], [8.103848, 4.68204, 8.965753], [5.17174, 0.736607, 8.965753], [4.670479, 4.209532, 8.965753], [1.738372, 0.264099, 8.965753], [5.394467, -0.976792, 7.209729], [7.38071, -2.446131, 7.27143], [4.447753, 5.922931, 7.209729], [6.390448, 4.459313, 7.209729], [3.451771, 0.486826, 7.209729], [4.637742, 4.150444, 5.532041], [1.679284, 0.296837, 5.532041], [3.69131, -1.216331, 5.315414], [8.162935, 4.649302, 5.532041], [5.204477, 0.795695, 5.532041]]}}, {"cell": "Σ5(100) twist boundary with one Te", "site": "in place of one Ni, 0.0 Å from site 2, 12 neighbours at 2.59–2.66 Å and the next at 3.45", "energy_from_the_grain_eV": -0.896, "dft_version": "0.2.0", "k_mesh": [4, 4, 2], "energy_eV": -585668.5665696331, "stress_GPa": [[0.2889, -0.0, -0.0], [-0.0, 0.2889, 0.0], [-0.0, 0.0, -1.4758]], "total_site_moment_bohr_magnetons": 78.51, "start_made_by": "relaxation in the learned potential PET-OMat", "start_angstrom": {"symbols": ["Ni", "Ni", "Ni", "Te", "Ni", "Ni", "Ni", "Ni", "Ni", "Ni", "Ni", "Ni", "Ni", "Ni", "Ni", "Ni", "Ni", "Ni", "Ni", "Ni", "Ni", "Ni", "Ni", "Ni", "Ni", "Ni", "Ni", "Ni", "Ni", "Ni", "Ni", "Ni", "Ni", "Ni", "Ni", "Ni", "Ni", "Ni", "Ni", "Ni", "Ni", "Ni", "Ni", "Ni", "Ni", "Ni", "Ni", "Ni", "Ni", "Ni", "Ni", "Ni", "Ni", "Ni", "Ni", "Ni", "Ni", "Ni", "Ni", "Ni", "Ni", "Ni", "Ni", "Ni", "Ni", "Ni", "Ni", "Ni", "Ni", "Ni", "Ni", "Ni", "Ni", "Ni", "Ni", "Ni", "Ni", "Ni", "Ni", "Ni", "Ni", "Ni", "Ni", "Ni", "Ni", "Ni", "Ni", "Ni", "Ni", "Ni", "Ni", "Ni", "Ni", "Ni", "Ni", "Ni", "Ni", "Ni", "Ni", "Ni"], "cell": [[7.378801, -2.4596, 0.0], [2.4596, 7.378801, 0.0], [0.0, 0.0, 17.910358]], "positions": [[7.507161, 2.474844, 14.487118], [2.336493, 2.478232, 14.487118], [2.480283, 4.898553, 14.501885], [4.921827, 2.476538, 14.245566], [7.363369, 0.054523, 14.501885], [8.640657, 3.715319, 16.197263], [3.680238, 3.722737, 16.225313], [6.163416, 1.230339, 16.225313], [1.202995, 1.237758, 16.197263], [8.611227, 1.246738, 16.255488], [7.381427, -2.442662, 0.04353], [7.37342, -0.000753, 0.046429], [7.378376, 2.487527, 0.042629], [2.465278, 2.465549, 0.042629], [2.470235, 4.953829, 0.046429], [1.215286, 1.235181, 1.792665], [8.611227, 1.246738, 1.728291], [8.628367, 3.717896, 1.792665], [3.703256, 3.68945, 1.785668], [6.140397, 1.263626, 1.785668], [2.404763, 2.472123, 3.457935], [2.465928, 4.875092, 3.457623], [7.381427, -2.442662, 3.676695], [7.377724, 0.077985, 3.457623], [7.43889, 2.480954, 3.457935], [2.738448, 5.71654, 12.39439], [7.105206, -0.763463, 12.39439], [6.645331, 2.747363, 12.339402], [8.611227, 1.246738, 12.602642], [3.198323, 2.205713, 12.339402], [6.915897, 0.998149, 10.693807], [1.457417, 1.995642, 10.695033], [8.386236, 2.957435, 10.695033], [2.927756, 3.954927, 10.693807], [7.381427, -2.442662, 10.650495], [8.611227, 1.246738, 8.950454], [3.182925, 2.224955, 8.956459], [2.712958, 5.663253, 8.947805], [7.130696, -0.710177, 8.947805], [6.660728, 2.728121, 8.956459], [2.936, 3.945474, 7.205964], [4.921827, 2.476538, 7.271571], [6.907653, 1.007603, 7.205964], [1.472321, 2.004773, 7.203921], [8.371333, 2.948303, 7.203921], [7.095653, -0.764969, 5.535117], [6.597149, 2.759615, 5.536813], [8.611227, 1.246738, 5.320706], [3.246505, 2.193461, 5.536813], [2.748, 5.718045, 5.535117], [2.499812, 0.034995, 14.501885], [7.343842, 4.918081, 14.501885], [4.920134, -0.108796, 14.487118], [7.381427, -2.442662, 14.278659], [4.923521, 5.061872, 14.487118], [3.675628, 1.234949, 16.225313], [6.160606, -1.242293, 16.197263], [3.683047, 6.19537, 16.197263], [6.168026, 3.718127, 16.225313], [3.692027, -1.212862, 16.255488], [4.921827, 2.476538, 0.037689], [4.910837, 4.933087, 0.042629], [2.444535, 0.024946, 0.046429], [7.399119, 4.92813, 0.046429], [4.932815, 0.019989, 0.042629], [6.134739, 3.695109, 1.785668], [3.692027, -1.212862, 1.728291], [3.708916, 1.257968, 1.785668], [6.163183, -1.230003, 1.792665], [3.68047, 6.183079, 1.792665], [7.32038, 4.932437, 3.457623], [4.926243, -0.040525, 3.457935], [4.921827, 2.476538, 3.671952], [4.917411, 4.993602, 3.457935], [2.523273, 0.02064, 3.457623], [5.192652, 0.753035, 12.339402], [4.651002, 4.200042, 12.339402], [1.681824, 0.29316, 12.39439], [3.692027, -1.212862, 12.602642], [8.161828, 4.659916, 12.39439], [4.440931, 5.940948, 10.695033], [6.400216, 4.470608, 10.693807], [3.443437, 0.482468, 10.693807], [5.402723, -0.987871, 10.695033], [4.921827, 2.476538, 10.632768], [3.692027, -1.212862, 8.950454], [8.108543, 4.685408, 8.947805], [5.17341, 0.737637, 8.956459], [4.670244, 4.215439, 8.956459], [1.735112, 0.267668, 8.947805], [5.393592, -0.972968, 7.203921], [7.381427, -2.442662, 7.260707], [4.450063, 5.926044, 7.203921], [6.390762, 4.462364, 7.205964], [3.45289, 0.490712, 7.205964], [4.63875, 4.15186, 5.536813], [1.680319, 0.302713, 5.535117], [3.692027, -1.212862, 5.320706], [8.163334, 4.650364, 5.535117], [5.204904, 0.801217, 5.536813]]}, "relaxed_by_dft_angstrom": {"symbols": ["Ni", "Ni", "Ni", "Te", "Ni", "Ni", "Ni", "Ni", "Ni", "Ni", "Ni", "Ni", "Ni", "Ni", "Ni", "Ni", "Ni", "Ni", "Ni", "Ni", "Ni", "Ni", "Ni", "Ni", "Ni", "Ni", "Ni", "Ni", "Ni", "Ni", "Ni", "Ni", "Ni", "Ni", "Ni", "Ni", "Ni", "Ni", "Ni", "Ni", "Ni", "Ni", "Ni", "Ni", "Ni", "Ni", "Ni", "Ni", "Ni", "Ni", "Ni", "Ni", "Ni", "Ni", "Ni", "Ni", "Ni", "Ni", "Ni", "Ni", "Ni", "Ni", "Ni", "Ni", "Ni", "Ni", "Ni", "Ni", "Ni", "Ni", "Ni", "Ni", "Ni", "Ni", "Ni", "Ni", "Ni", "Ni", "Ni", "Ni", "Ni", "Ni", "Ni", "Ni", "Ni", "Ni", "Ni", "Ni", "Ni", "Ni", "Ni", "Ni", "Ni", "Ni", "Ni", "Ni", "Ni", "Ni", "Ni", "Ni"], "cell": [[7.378801, -2.4596, 0.0], [2.4596, 7.378801, 0.0], [0.0, 0.0, 17.910358]], "positions": [[7.511979, 2.483492, 14.479669], [2.331675, 2.469584, 14.479669], [2.477338, 4.898682, 14.507315], [4.921827, 2.476538, 14.245243], [7.366316, 0.054394, 14.507315], [8.640404, 3.713385, 16.202563], [3.675294, 3.724187, 16.230834], [6.16836, 1.22889, 16.230834], [1.203249, 1.239692, 16.202563], [8.611227, 1.246738, 16.256184], [7.381427, -2.442662, 0.047309], [7.373177, -0.000784, 0.04917], [7.377506, 2.487023, 0.044987], [2.466148, 2.466053, 0.044987], [2.470477, 4.95386, 0.04917], [1.215323, 1.235552, 1.793831], [8.611227, 1.246738, 1.728598], [8.62833, 3.717525, 1.793831], [3.703518, 3.688353, 1.78765], [6.140136, 1.264724, 1.78765], [2.404728, 2.472166, 3.458687], [2.466343, 4.875511, 3.457343], [7.381427, -2.442662, 3.67958], [7.37731, 0.077565, 3.457343], [7.438926, 2.480911, 3.458687], [2.745531, 5.714781, 12.400267], [7.098123, -0.761705, 12.400267], [6.639578, 2.744555, 12.325272], [8.611227, 1.246738, 12.604168], [3.204075, 2.208522, 12.325272], [6.917131, 0.993424, 10.688337], [1.456909, 1.995652, 10.697068], [8.386744, 2.957425, 10.697068], [2.926522, 3.959653, 10.688337], [7.381427, -2.442662, 10.652915], [8.611227, 1.246738, 8.949067], [3.18075, 2.22487, 8.952969], [2.710452, 5.663655, 8.948147], [7.133202, -0.710578, 8.948147], [6.662904, 2.728206, 8.952969], [2.934851, 3.946592, 7.204861], [4.921827, 2.476538, 7.271116], [6.908803, 1.006485, 7.204861], [1.471991, 2.004011, 7.203234], [8.371663, 2.949066, 7.203234], [7.096322, -0.764744, 5.534455], [6.597224, 2.76083, 5.537462], [8.611227, 1.246738, 5.320457], [3.246429, 2.192247, 5.537462], [2.747331, 5.717821, 5.534455], [2.499683, 0.032049, 14.507315], [7.343971, 4.921027, 14.507315], [4.928781, -0.113614, 14.479669], [7.381427, -2.442662, 14.280074], [4.914873, 5.06669, 14.479669], [3.674178, 1.230005, 16.230834], [6.158673, -1.242039, 16.202563], [3.68498, 6.195116, 16.202563], [6.169475, 3.723071, 16.230834], [3.692027, -1.212862, 16.256184], [4.921827, 2.476538, 0.037284], [4.911342, 4.932217, 0.044987], [2.444505, 0.025188, 0.04917], [7.399149, 4.927888, 0.04917], [4.932312, 0.020859, 0.044987], [6.133641, 3.694847, 1.78765], [3.692027, -1.212862, 1.728598], [3.710012, 1.258229, 1.78765], [6.162813, -1.229965, 1.793831], [3.68084, 6.183041, 1.793831], [7.3208, 4.932022, 3.457343], [4.926199, -0.040561, 3.458687], [4.921827, 2.476538, 3.673816], [4.917454, 4.993637, 3.458687], [2.522854, 0.021055, 3.457343], [5.189843, 0.758787, 12.325272], [4.65381, 4.19429, 12.325272], [1.683584, 0.300242, 12.400267], [3.692027, -1.212862, 12.604168], [8.16007, 4.652834, 12.400267], [4.44094, 5.941456, 10.697068], [6.404941, 4.471843, 10.688337], [3.438712, 0.481234, 10.688337], [5.402713, -0.988379, 10.697068], [4.921827, 2.476538, 10.616608], [3.692027, -1.212862, 8.949067], [8.108943, 4.687913, 8.948147], [5.173495, 0.735461, 8.952969], [4.670159, 4.217615, 8.952969], [1.73471, 0.265163, 8.948147], [5.394354, -0.973298, 7.203234], [7.381427, -2.442662, 7.26037], [4.449299, 5.926374, 7.203234], [6.39188, 4.463514, 7.204861], [3.451773, 0.489562, 7.204861], [4.637535, 4.151936, 5.537462], [1.680544, 0.302042, 5.534455], [3.692027, -1.212862, 5.320457], [8.163109, 4.651034, 5.534455], [5.206118, 0.801141, 5.537462]]}}, {"cell": "Σ5(100) twist boundary with one Te", "site": "in place of one Ni, 0.1 Å from site 1, with like sites only 2.27 Å apart, 10 neighbours at 2.37–2.65 Å and the next at 3.12", "energy_from_the_grain_eV": -0.89, "dft_version": "0.2.0", "k_mesh": [4, 4, 2], "energy_eV": -585668.5615073392, "stress_GPa": [[0.2677, -0.0016, -0.0741], [-0.0016, 0.1528, -0.3566], [-0.0741, -0.3566, -1.4534]], "total_site_moment_bohr_magnetons": 78.34, "start_made_by": "relaxation in the learned potential PET-OMat", "start_angstrom": {"symbols": ["Ni", "Ni", "Ni", "Ni", "Ni", "Ni", "Ni", "Ni", "Ni", "Ni", "Ni", "Ni", "Ni", "Ni", "Ni", "Ni", "Ni", "Ni", "Ni", "Ni", "Ni", "Ni", "Ni", "Ni", "Ni", "Ni", "Te", "Ni", "Ni", "Ni", "Ni", "Ni", "Ni", "Ni", "Ni", "Ni", "Ni", "Ni", "Ni", "Ni", "Ni", "Ni", "Ni", "Ni", "Ni", "Ni", "Ni", "Ni", "Ni", "Ni", "Ni", "Ni", "Ni", "Ni", "Ni", "Ni", "Ni", "Ni", "Ni", "Ni", "Ni", "Ni", "Ni", "Ni", "Ni", "Ni", "Ni", "Ni", "Ni", "Ni", "Ni", "Ni", "Ni", "Ni", "Ni", "Ni", "Ni", "Ni", "Ni", "Ni", "Ni", "Ni", "Ni", "Ni", "Ni", "Ni", "Ni", "Ni", "Ni", "Ni", "Ni", "Ni", "Ni", "Ni", "Ni", "Ni", "Ni", "Ni", "Ni", "Ni"], "cell": [[7.378801, -2.4596, 0.0], [2.4596, 7.378801, 0.0], [0.0, 0.0, 17.910358]], "positions": [[7.448433, 2.594659, 14.478044], [2.442889, 2.540426, 14.530207], [2.462221, 4.92387, 14.523078], [4.930238, 2.509307, 14.29227], [7.401578, 0.179864, 14.583939], [8.630175, 3.776013, 16.203879], [3.716961, 3.752562, 16.194363], [6.142397, 1.349303, 16.204333], [1.237551, 1.286988, 16.194108], [8.625131, 1.325731, 16.26516], [7.392904, -2.383421, 0.030593], [7.378361, 0.068124, 0.024023], [7.375685, 2.552486, 0.035157], [2.475772, 2.523649, 0.032831], [2.486491, 5.00538, 0.039519], [1.221519, 1.291971, 1.78495], [8.609718, 1.302275, 1.717278], [8.634687, 3.774126, 1.774642], [3.712711, 3.744889, 1.780481], [6.150806, 1.317619, 1.780937], [2.414757, 2.537059, 3.437578], [2.465992, 4.926197, 3.435176], [7.388646, -2.415745, 3.66122], [7.377027, 0.12306, 3.463346], [7.453819, 2.543384, 3.461898], [2.79462, 5.657675, 12.395926], [7.092396, -0.817777, 12.470068], [6.548326, 2.654217, 12.381972], [8.655945, 1.314465, 12.638846], [3.208288, 2.169513, 12.414951], [6.875997, 0.983381, 10.66189], [1.493866, 1.961126, 10.682824], [8.366722, 2.882527, 10.694239], [2.939212, 3.904125, 10.704158], [7.381677, -2.552541, 10.618892], [8.604979, 1.189412, 8.942603], [3.179909, 2.177903, 8.932341], [2.710685, 5.589153, 8.934669], [7.119593, -0.768684, 8.945514], [6.642511, 2.680772, 8.936416], [2.928425, 3.888558, 7.186235], [4.907958, 2.423053, 7.251773], [6.902422, 0.951106, 7.204955], [1.46298, 1.950085, 7.193163], [8.363839, 2.89591, 7.19863], [7.09111, -0.809593, 5.519921], [6.587045, 2.695563, 5.540718], [8.610888, 1.2204, 5.313406], [3.232231, 2.125203, 5.507588], [2.740915, 5.673828, 5.536687], [2.544071, 0.085707, 14.501448], [7.323813, 5.025815, 14.540514], [4.914191, 0.036441, 14.551055], [7.409595, -2.478361, 14.348999], [4.906138, 5.046096, 14.478625], [3.712108, 1.322164, 16.206189], [6.16849, -1.167812, 16.206548], [3.696901, 6.228531, 16.195973], [6.136953, 3.762081, 16.183604], [3.684067, -1.152293, 16.255553], [4.929629, 2.543258, 0.036902], [4.917764, 4.984648, 0.036741], [2.458047, 0.085857, 0.037392], [7.391877, 4.982542, 0.03121], [4.941257, 0.08559, 0.03074], [6.14191, 3.750328, 1.78903], [3.693295, -1.156667, 1.719362], [3.715438, 1.313311, 1.773971], [6.173451, -1.173879, 1.77331], [3.691251, 6.23977, 1.786173], [7.33665, 4.996266, 3.437818], [4.928202, 0.005472, 3.433838], [4.928572, 2.499866, 3.661636], [4.918792, 5.044613, 3.463767], [2.536286, 0.086627, 3.463682], [5.09308, 0.769483, 12.391326], [4.649629, 4.099729, 12.402062], [1.761046, 0.17626, 12.369515], [3.695776, -1.289008, 12.620645], [8.125799, 4.458238, 12.470732], [4.469416, 5.849189, 10.685821], [6.389664, 4.374187, 10.712972], [3.439185, 0.443144, 10.680332], [5.345464, -1.057909, 10.692964], [4.886625, 2.425639, 10.635006], [3.682159, -1.280412, 8.938534], [8.093992, 4.622973, 8.945683], [5.156265, 0.682066, 8.940316], [4.667103, 4.152265, 8.938941], [1.731559, 0.21069, 8.94134], [5.389048, -1.030321, 7.193726], [7.365697, -2.496252, 7.260554], [4.444033, 5.870437, 7.197137], [6.385645, 4.410925, 7.18639], [3.443914, 0.435572, 7.198699], [4.631576, 4.108093, 5.515119], [1.663699, 0.23846, 5.540612], [3.693554, -1.23724, 5.314223], [8.154553, 4.588216, 5.507426], [5.202448, 0.752281, 5.536189]]}, "relaxed_by_dft_angstrom": {"symbols": ["Ni", "Ni", "Ni", "Ni", "Ni", "Ni", "Ni", "Ni", "Ni", "Ni", "Ni", "Ni", "Ni", "Ni", "Ni", "Ni", "Ni", "Ni", "Ni", "Ni", "Ni", "Ni", "Ni", "Ni", "Ni", "Ni", "Te", "Ni", "Ni", "Ni", "Ni", "Ni", "Ni", "Ni", "Ni", "Ni", "Ni", "Ni", "Ni", "Ni", "Ni", "Ni", "Ni", "Ni", "Ni", "Ni", "Ni", "Ni", "Ni", "Ni", "Ni", "Ni", "Ni", "Ni", "Ni", "Ni", "Ni", "Ni", "Ni", "Ni", "Ni", "Ni", "Ni", "Ni", "Ni", "Ni", "Ni", "Ni", "Ni", "Ni", "Ni", "Ni", "Ni", "Ni", "Ni", "Ni", "Ni", "Ni", "Ni", "Ni", "Ni", "Ni", "Ni", "Ni", "Ni", "Ni", "Ni", "Ni", "Ni", "Ni", "Ni", "Ni", "Ni", "Ni", "Ni", "Ni", "Ni", "Ni", "Ni", "Ni"], "cell": [[7.378801, -2.4596, 0.0], [2.4596, 7.378801, 0.0], [0.0, 0.0, 17.910358]], "positions": [[7.450492, 2.604375, 14.476194], [2.443133, 2.552114, 14.536894], [2.461533, 4.933642, 14.526985], [4.927837, 2.517016, 14.289081], [7.405162, 0.179951, 14.596993], [8.633647, 3.781286, 16.206584], [3.719222, 3.760503, 16.19687], [6.142688, 1.358167, 16.205659], [1.245633, 1.290337, 16.200374], [8.624678, 1.332763, 16.266605], [7.394727, -2.377439, 0.032836], [7.381364, 0.074542, 0.026457], [7.375764, 2.557396, 0.03547], [2.477061, 2.528518, 0.034385], [2.487898, 5.011627, 0.03943], [1.223053, 1.297435, 1.786758], [8.610205, 1.31088, 1.716991], [8.636394, 3.780692, 1.774533], [3.714094, 3.750945, 1.779299], [6.151407, 1.324072, 1.782636], [2.416381, 2.546879, 3.436991], [2.466887, 4.932382, 3.43332], [7.389561, -2.412142, 3.66079], [7.376917, 0.129935, 3.465038], [7.455614, 2.554573, 3.463625], [2.79574, 5.647272, 12.392141], [7.07957, -0.818269, 12.475056], [6.546158, 2.646589, 12.379924], [8.659123, 1.308882, 12.641449], [3.2036, 2.153985, 12.422787], [6.875495, 0.982402, 10.648993], [1.494344, 1.957894, 10.681193], [8.36501, 2.875302, 10.687377], [2.938712, 3.899337, 10.703296], [7.377834, -2.562041, 10.616958], [8.605037, 1.18173, 8.939021], [3.178871, 2.173535, 8.929549], [2.709917, 5.583922, 8.933104], [7.120951, -0.774043, 8.943597], [6.641628, 2.674899, 8.933334], [2.926477, 3.883926, 7.183921], [4.904647, 2.415321, 7.251056], [6.904342, 0.94501, 7.204294], [1.463669, 1.942159, 7.192297], [8.363596, 2.890316, 7.198674], [7.092049, -0.816136, 5.51621], [6.585765, 2.685704, 5.543459], [8.610456, 1.214516, 5.313946], [3.231371, 2.114377, 5.503778], [2.740572, 5.666327, 5.538735], [2.555385, 0.102755, 14.498167], [7.322277, 5.033522, 14.544655], [4.925973, 0.044503, 14.558064], [7.408011, -2.475778, 14.352396], [4.904143, 5.058263, 14.472638], [3.716242, 1.329477, 16.20928], [6.169214, -1.163411, 16.216667], [3.698051, 6.236777, 16.193477], [6.138308, 3.769043, 16.183551], [3.683766, -1.142278, 16.256995], [4.930669, 2.55221, 0.037805], [4.919744, 4.99169, 0.036865], [2.459214, 0.089646, 0.041278], [7.392138, 4.986577, 0.031799], [4.943656, 0.091813, 0.033017], [6.143797, 3.756236, 1.791013], [3.692502, -1.149795, 1.72005], [3.717763, 1.32043, 1.773402], [6.174672, -1.168484, 1.772391], [3.691925, 6.24462, 1.78885], [7.33782, 5.00674, 3.437421], [4.928943, 0.012594, 3.430789], [4.929709, 2.504388, 3.661151], [4.918598, 5.051309, 3.467422], [2.539425, 0.097785, 3.466284], [5.0881, 0.76931, 12.387453], [4.646653, 4.091252, 12.401472], [1.759788, 0.15928, 12.366506], [3.695071, -1.291919, 12.61812], [8.118675, 4.435253, 12.47781], [4.467298, 5.842964, 10.679716], [6.388362, 4.366204, 10.709402], [3.43362, 0.437011, 10.676851], [5.339918, -1.06393, 10.688988], [4.881114, 2.415828, 10.630544], [3.679478, -1.287457, 8.936794], [8.093295, 4.619521, 8.944242], [5.153099, 0.675174, 8.937424], [4.666491, 4.145559, 8.936623], [1.730592, 0.204919, 8.94001], [5.389065, -1.035108, 7.192227], [7.362544, -2.502414, 7.260135], [4.444014, 5.865012, 7.197296], [6.386347, 4.403479, 7.186168], [3.443849, 0.428099, 7.197198], [4.631513, 4.101811, 5.512827], [1.661379, 0.228039, 5.541868], [3.692695, -1.243091, 5.316052], [8.152398, 4.578969, 5.504171], [5.205092, 0.744067, 5.537467]]}}], "run_times": ["r²SCAN equation of state in the DFT code (1 atoms): 30 s on 16 vCPUs (AMD EPYC).", "vibrations with the learned potential PET-OMat (108 atoms): 71 s on 16 vCPUs (AMD EPYC).", "search for sites, and vibrations, with the learned potential PET-OMat, 4 runs (88 to 108 atoms): 97 to 216 s each on 16 vCPUs (AMD EPYC, Intel Xeon).", "r²SCAN relaxation, 4 runs (100 to 108 atoms): 260 to 1,018 s each on 16 vCPUs (AMD EPYC, Intel Xeon).", "search for the boundary's structure with the learned potential PET-OMat, 3 runs (88 to 100 atoms): 43 to 80 s each on 16 vCPUs (AMD EPYC, Intel Xeon).", "r²SCAN relaxation, 9 runs (88 to 100 atoms): 182 to 1,353 s each on 60 vCPUs (AMD EPYC)."]}